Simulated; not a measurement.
{"material": "Y in Co at 450 K", "family": "solutes at the grain boundaries of liners, plugs and other chip metals", "design": {"metal": "Co", "solute": "Y", "kelvin": 450}, "subject": "A solute's segregation to high-angle grain boundaries of a metal", "method": "The DFT code: r²SCAN with PAW at 420 eV and Gaussian smearing of 0.2 eV, extrapolated to none, with spin where the host is Co, and a starting spin on solutes that may keep one. One solute lies in a crystal of 96 to 128 atoms, or at one of three high-angle boundaries in a periodic bicrystal of 80 to 112. The learned potential PET-OMat (or PET-MAD, for Ti, and for O and F in Co, Mo and W) picks up to four sites at each, and DFT relaxes them. The boundaries' widths, the harmonic vibrations and the thermal expansion come from such a potential. White and Coghlan's isotherm combines the sites. Each energy is corrected, from DFT's stress, for the strain that the cell would release if the grain could swell or the boundary widen. The boundary's stiffness is the potential's.", "check_against_measurements": {"summary": "No usable free energy of one solute was found measured in any of these metals, so the checks are on others. On fourteen pairs in Cu, Ni, Al, Pt and Nb, the change between two solutes was 0.28 eV off, against 0.46 for predicting no change, and on ten in Fe it was 0.55 against 0.35, mostly since P and S were 1.1 and 0.7 eV too strong, with nearly every large change in the right direction. The measured values were about 0.6 of ours, so the error grows with the strength. Four pairs in hcp metals were checked, which is too few for a verdict. Ca and Y in Mg (−0.37 and −0.25 eV) were near the −0.32 and −0.27 that we derived from single boundaries' profiles (Mouhib 2024, whose own value from the peak is about −0.16, and Robson 2016). Co and Cr in Zr were too strong by 1.2 and 0.5 eV, against tracer diffusion's −0.07 and 0 (Corvalán Moya 2007), and the cause is unchecked. In an as-grown Ru film, which needn't be at equilibrium, one impurity that segregates in our calculation wasn't enriched at the boundaries (Wang and co-workers). Nothing checks the deepest site or the added volume, and the clean boundaries' energies, which the reports print, failed a check against hot metals, by threefold in W and Mo.", "properties": {"free energy of segregation to the boundaries": {"bar": "unchecked", "least_change_taken_as_resolved": "0.7 eV"}}, "failed": {"a clean boundary's energy": "an error in a change of 0.60 in the logarithm, against a bar of 0.30 and 0.50 for predicting no change"}}, "limits": "Three ordered boundaries stand for a polycrystal's. The sites fill independently, so solutes neither attract nor repel one another, beyond their own images 5 to 10 Å away. Whether the solute would dissolve or precipitate isn't tested. A site is set aside if the boundary rebuilds around it and stays so without the solute. In the small cell one grain can slide about 1 Å towards a solute. Such sites are kept, and their number is rough. A solute with no preference comes out near −0.05 eV, since the sites that are counted can make several monolayers. The boundaries in Ti, hcp Co and Au include twins or other boundaries of low energy, since some that are more general rebuild in the potential. r²SCAN in the DFT code gives hcp Co a fault of −75 mJ/m², against a measured 27 (Korner 1983), and magnetises Pd, which is held nonmagnetic here. The causes are unchecked. A solute with spin starts from one state in each cell, and no lower one is sought. In test cells of non-magnetic metals, of which only Cu's had a grain boundary, other starts lowered none by more than 0.13 eV, except Co in Au (0.7 eV). At the twist boundaries of Ti and hcp Co, the k-mesh lacks some of the cell's symmetry along its long axis, which the DFT code may warn of. The effect wasn't measured.", "values": [{"property": "volume that one dissolved atom adds", "value": 13.94, "unit": "Å³"}, {"property": "free energy of segregation to the boundaries", "value": -2.445, "unit": "eV"}, {"property": "segregation energy at the deepest site that was calculated", "value": -2.941, "unit": "eV"}], "free_energy_of_segregation_eV_by_kelvin": {"400": -2.431, "500": -2.459, "600": -2.486, "700": -2.514, "800": -2.54, "900": -2.563}, "report": "Co is fcc here, with a = 3.514 Å and a bulk modulus of 210 GPa, and is ferromagnetic, with 1.95 µB an atom.\nIn the grain, Y (in place of one Co, 12 neighbours at 2.64 Å and the next at 3.48, -0.2 µB) changes the volume by +13.94 Å³, or +129% of one Co atom's. The learned potential PET-OMat relaxed that cell, and r²SCAN relaxed it further.\nThe energy to move one Y from the grain to each site, without vibrations, so that a negative one attracts it. The learned potential PET-OMat picked and first relaxed these sites, and r²SCAN in the DFT code relaxed them further wherever its forces asked for that. A site's number names a place in that clean boundary, and is the same for every solute in this metal. Its count can take in other sites that are nearly alike.\n  Σ5(210) tilt, clean 1.48 J/m² at 0 K:\n    -2.94 eV, counted as 7.2 sites/nm² (in place of one Co, 1.1 Å from site 1, with like sites only 2.18 Å apart, 16 neighbours at 2.68–3.35 Å and the next at 3.68, -0.2 µB)\n  Σ5(310) tilt, clean 1.42 J/m² at 0 K:\n    -2.43 eV, counted as 5.1 sites/nm² (in place of one Co, 0.1 Å from site 2, 14 neighbours at 2.70–2.90 Å and the next at 3.41, -0.2 µB)\n    -2.26 eV, counted as 10.2 sites/nm² (in place of one Co, 1.2 Å from site 4, 20 neighbours at 2.74–3.61 Å and the next at 3.92, -0.2 µB)\n  Σ5(100) twist, clean 1.22 J/m² at 0 K:\n    -1.82 eV, counted as 6.5 sites/nm² (in place of one Co, with the grains slid, 12 neighbours at 2.71–2.87 Å and the next at 3.22, -0.2 µB)\n    -1.55 eV, counted as 0.8 sites/nm² (in place of one Co, with the grains slid, 13 neighbours at 2.61–3.07 Å and the next at 3.32, -0.2 µB)\n    -1.27 eV, counted as 3.2 sites/nm² (in place of one Co, 0.9 Å from site 6, with like sites only 2.45 Å apart, 8 neighbours at 2.68–2.88 Å and the next at 3.04, -0.2 µB)\n    Sites set aside, since the metal stayed rebuilt in the potential once the solute was gone: 3.\nTo the three boundaries together, at 450 K and a quarter of a monolayer, the free energy of segregation is -2.45 eV. It would be -2.27 without the vibrations and thermal expansion, which are the learned potential's, on the structures that it relaxed.\nThe isotherm gives every solute a lone atom's energy, even on neighbouring sites. If only every second one could fill where like sites are marked as close, and no site but those listed, the free energy would be -2.40 eV.", "cells": [{"cell": "clean grain", "dft_version": "0.2.0", "k_mesh": [6, 6, 6], "energy_eV": -554207.6411889852, "stress_GPa": [[0.1289, 0.0, -0.0], [0.0, 0.1289, 0.0], [-0.0, 0.0, 0.1289]], "total_site_moment_bohr_magnetons": 210.28, "start_made_by": "the ideal lattice", "start_angstrom": {"symbols": ["Co", "Co", "Co", "Co", "Co", "Co", "Co", "Co", "Co", "Co", "Co", "Co", "Co", "Co", "Co", "Co", "Co", "Co", "Co", "Co", "Co", "Co", "Co", "Co", "Co", "Co", "Co", "Co", "Co", "Co", "Co", "Co", "Co", "Co", "Co", "Co", "Co", "Co", "Co", "Co", "Co", "Co", "Co", "Co", "Co", "Co", "Co", "Co", "Co", "Co", "Co", "Co", "Co", "Co", "Co", "Co", "Co", "Co", "Co", "Co", "Co", "Co", "Co", "Co", "Co", "Co", "Co", "Co", "Co", "Co", "Co", "Co", "Co", "Co", "Co", "Co", "Co", "Co", "Co", "Co", "Co", "Co", "Co", "Co", "Co", "Co", "Co", "Co", "Co", "Co", "Co", "Co", "Co", "Co", "Co", "Co", "Co", "Co", "Co", "Co", "Co", "Co", "Co", "Co", "Co", "Co", "Co", "Co"], "cell": [[10.5414, 0.0, 0.0], [0.0, 10.5414, 0.0], [0.0, 0.0, 10.5414]], "positions": [[0.0, 0.0, 0.0], [0.0, 1.7569, 1.7569], [1.7569, 0.0, 1.7569], [1.7569, 1.7569, 0.0], [0.0, 0.0, 3.5138], [0.0, 1.7569, 5.2707], [1.7569, 0.0, 5.2707], [1.7569, 1.7569, 3.5138], [0.0, 0.0, 7.0276], [0.0, 1.7569, 8.7845], [1.7569, 0.0, 8.7845], [1.7569, 1.7569, 7.0276], [0.0, 3.5138, 0.0], [0.0, 5.2707, 1.7569], [1.7569, 3.5138, 1.7569], [1.7569, 5.2707, 0.0], [0.0, 3.5138, 3.5138], [0.0, 5.2707, 5.2707], [1.7569, 3.5138, 5.2707], [1.7569, 5.2707, 3.5138], [0.0, 3.5138, 7.0276], [0.0, 5.2707, 8.7845], [1.7569, 3.5138, 8.7845], [1.7569, 5.2707, 7.0276], [0.0, 7.0276, 0.0], [0.0, 8.7845, 1.7569], [1.7569, 7.0276, 1.7569], [1.7569, 8.7845, 0.0], [0.0, 7.0276, 3.5138], [0.0, 8.7845, 5.2707], [1.7569, 7.0276, 5.2707], [1.7569, 8.7845, 3.5138], [0.0, 7.0276, 7.0276], [0.0, 8.7845, 8.7845], [1.7569, 7.0276, 8.7845], [1.7569, 8.7845, 7.0276], [3.5138, 0.0, 0.0], [3.5138, 1.7569, 1.7569], [5.2707, 0.0, 1.7569], [5.2707, 1.7569, 0.0], [3.5138, 0.0, 3.5138], [3.5138, 1.7569, 5.2707], [5.2707, 0.0, 5.2707], [5.2707, 1.7569, 3.5138], [3.5138, 0.0, 7.0276], [3.5138, 1.7569, 8.7845], [5.2707, 0.0, 8.7845], [5.2707, 1.7569, 7.0276], [3.5138, 3.5138, 0.0], [3.5138, 5.2707, 1.7569], [5.2707, 3.5138, 1.7569], [5.2707, 5.2707, 0.0], [3.5138, 3.5138, 3.5138], [3.5138, 5.2707, 5.2707], [5.2707, 3.5138, 5.2707], [5.2707, 5.2707, 3.5138], [3.5138, 3.5138, 7.0276], [3.5138, 5.2707, 8.7845], [5.2707, 3.5138, 8.7845], [5.2707, 5.2707, 7.0276], [3.5138, 7.0276, 0.0], [3.5138, 8.7845, 1.7569], [5.2707, 7.0276, 1.7569], [5.2707, 8.7845, 0.0], [3.5138, 7.0276, 3.5138], [3.5138, 8.7845, 5.2707], [5.2707, 7.0276, 5.2707], [5.2707, 8.7845, 3.5138], [3.5138, 7.0276, 7.0276], [3.5138, 8.7845, 8.7845], [5.2707, 7.0276, 8.7845], [5.2707, 8.7845, 7.0276], [7.0276, 0.0, 0.0], [7.0276, 1.7569, 1.7569], [8.7845, 0.0, 1.7569], [8.7845, 1.7569, 0.0], [7.0276, 0.0, 3.5138], [7.0276, 1.7569, 5.2707], [8.7845, 0.0, 5.2707], [8.7845, 1.7569, 3.5138], [7.0276, 0.0, 7.0276], [7.0276, 1.7569, 8.7845], [8.7845, 0.0, 8.7845], [8.7845, 1.7569, 7.0276], [7.0276, 3.5138, 0.0], [7.0276, 5.2707, 1.7569], [8.7845, 3.5138, 1.7569], [8.7845, 5.2707, 0.0], [7.0276, 3.5138, 3.5138], [7.0276, 5.2707, 5.2707], [8.7845, 3.5138, 5.2707], [8.7845, 5.2707, 3.5138], [7.0276, 3.5138, 7.0276], [7.0276, 5.2707, 8.7845], [8.7845, 3.5138, 8.7845], [8.7845, 5.2707, 7.0276], [7.0276, 7.0276, 0.0], [7.0276, 8.7845, 1.7569], [8.7845, 7.0276, 1.7569], [8.7845, 8.7845, 0.0], [7.0276, 7.0276, 3.5138], [7.0276, 8.7845, 5.2707], [8.7845, 7.0276, 5.2707], [8.7845, 8.7845, 3.5138], [7.0276, 7.0276, 7.0276], [7.0276, 8.7845, 8.7845], [8.7845, 7.0276, 8.7845], [8.7845, 8.7845, 7.0276]]}, "relaxed_by_dft_angstrom": {"symbols": ["Co", "Co", "Co", "Co", "Co", "Co", "Co", "Co", "Co", "Co", "Co", "Co", "Co", "Co", "Co", "Co", "Co", "Co", "Co", "Co", "Co", "Co", "Co", "Co", "Co", "Co", "Co", "Co", "Co", "Co", "Co", "Co", "Co", "Co", "Co", "Co", "Co", "Co", "Co", "Co", "Co", "Co", "Co", "Co", "Co", "Co", "Co", "Co", "Co", "Co", "Co", "Co", "Co", "Co", "Co", "Co", "Co", "Co", "Co", "Co", "Co", "Co", "Co", "Co", "Co", "Co", "Co", "Co", "Co", "Co", "Co", "Co", "Co", "Co", "Co", "Co", "Co", "Co", "Co", "Co", "Co", "Co", "Co", "Co", "Co", "Co", "Co", "Co", "Co", "Co", "Co", "Co", "Co", "Co", "Co", "Co", "Co", "Co", "Co", "Co", "Co", "Co", "Co", "Co", "Co", "Co", "Co", "Co"], "cell": [[10.5414, 0.0, 0.0], [0.0, 10.5414, 0.0], [0.0, 0.0, 10.5414]], "positions": [[0.0, 0.0, 0.0], [0.0, 1.7569, 1.7569], [1.7569, 0.0, 1.7569], [1.7569, 1.7569, 0.0], [0.0, 0.0, 3.5138], [0.0, 1.7569, 5.2707], [1.7569, 0.0, 5.2707], [1.7569, 1.7569, 3.5138], [0.0, 0.0, 7.0276], [0.0, 1.7569, 8.7845], [1.7569, 0.0, 8.7845], [1.7569, 1.7569, 7.0276], [0.0, 3.5138, 0.0], [0.0, 5.2707, 1.7569], [1.7569, 3.5138, 1.7569], [1.7569, 5.2707, 0.0], [0.0, 3.5138, 3.5138], [0.0, 5.2707, 5.2707], [1.7569, 3.5138, 5.2707], [1.7569, 5.2707, 3.5138], [0.0, 3.5138, 7.0276], [0.0, 5.2707, 8.7845], [1.7569, 3.5138, 8.7845], [1.7569, 5.2707, 7.0276], [0.0, 7.0276, 0.0], [0.0, 8.7845, 1.7569], [1.7569, 7.0276, 1.7569], [1.7569, 8.7845, 0.0], [0.0, 7.0276, 3.5138], [0.0, 8.7845, 5.2707], [1.7569, 7.0276, 5.2707], [1.7569, 8.7845, 3.5138], [0.0, 7.0276, 7.0276], [0.0, 8.7845, 8.7845], [1.7569, 7.0276, 8.7845], [1.7569, 8.7845, 7.0276], [3.5138, 0.0, 0.0], [3.5138, 1.7569, 1.7569], [5.2707, 0.0, 1.7569], [5.2707, 1.7569, 0.0], [3.5138, 0.0, 3.5138], [3.5138, 1.7569, 5.2707], [5.2707, 0.0, 5.2707], [5.2707, 1.7569, 3.5138], [3.5138, 0.0, 7.0276], [3.5138, 1.7569, 8.7845], [5.2707, 0.0, 8.7845], [5.2707, 1.7569, 7.0276], [3.5138, 3.5138, 0.0], [3.5138, 5.2707, 1.7569], [5.2707, 3.5138, 1.7569], [5.2707, 5.2707, 0.0], [3.5138, 3.5138, 3.5138], [3.5138, 5.2707, 5.2707], [5.2707, 3.5138, 5.2707], [5.2707, 5.2707, 3.5138], [3.5138, 3.5138, 7.0276], [3.5138, 5.2707, 8.7845], [5.2707, 3.5138, 8.7845], [5.2707, 5.2707, 7.0276], [3.5138, 7.0276, 0.0], [3.5138, 8.7845, 1.7569], [5.2707, 7.0276, 1.7569], [5.2707, 8.7845, 0.0], [3.5138, 7.0276, 3.5138], [3.5138, 8.7845, 5.2707], [5.2707, 7.0276, 5.2707], [5.2707, 8.7845, 3.5138], [3.5138, 7.0276, 7.0276], [3.5138, 8.7845, 8.7845], [5.2707, 7.0276, 8.7845], [5.2707, 8.7845, 7.0276], [7.0276, 0.0, 0.0], [7.0276, 1.7569, 1.7569], [8.7845, 0.0, 1.7569], [8.7845, 1.7569, 0.0], [7.0276, 0.0, 3.5138], [7.0276, 1.7569, 5.2707], [8.7845, 0.0, 5.2707], [8.7845, 1.7569, 3.5138], [7.0276, 0.0, 7.0276], [7.0276, 1.7569, 8.7845], [8.7845, 0.0, 8.7845], [8.7845, 1.7569, 7.0276], [7.0276, 3.5138, 0.0], [7.0276, 5.2707, 1.7569], [8.7845, 3.5138, 1.7569], [8.7845, 5.2707, 0.0], [7.0276, 3.5138, 3.5138], [7.0276, 5.2707, 5.2707], [8.7845, 3.5138, 5.2707], [8.7845, 5.2707, 3.5138], [7.0276, 3.5138, 7.0276], [7.0276, 5.2707, 8.7845], [8.7845, 3.5138, 8.7845], [8.7845, 5.2707, 7.0276], [7.0276, 7.0276, 0.0], [7.0276, 8.7845, 1.7569], [8.7845, 7.0276, 1.7569], [8.7845, 8.7845, 0.0], [7.0276, 7.0276, 3.5138], [7.0276, 8.7845, 5.2707], [8.7845, 7.0276, 5.2707], [8.7845, 8.7845, 3.5138], [7.0276, 7.0276, 7.0276], [7.0276, 8.7845, 8.7845], [8.7845, 7.0276, 8.7845], [8.7845, 8.7845, 7.0276]]}}, {"cell": "grain with one Y", "site": "in place of one Co, 12 neighbours at 2.64 Å and the next at 3.48, -0.2 µB", "energy_from_the_grain_eV": 0.0, "dft_version": "0.2.0", "k_mesh": [6, 6, 6], "energy_eV": -552933.8057938473, "stress_GPa": [[-2.3691, 0.0, 0.0], [0.0, -2.3691, -0.0], [0.0, -0.0, -2.3691]], "total_site_moment_bohr_magnetons": 206.92, "start_made_by": "relaxation in the learned potential PET-OMat", "start_angstrom": {"symbols": ["Y", "Co", "Co", "Co", "Co", "Co", "Co", "Co", "Co", "Co", "Co", "Co", "Co", "Co", "Co", "Co", "Co", "Co", "Co", "Co", "Co", "Co", "Co", "Co", "Co", "Co", "Co", "Co", "Co", "Co", "Co", "Co", "Co", "Co", "Co", "Co", "Co", "Co", "Co", "Co", "Co", "Co", "Co", "Co", "Co", "Co", "Co", "Co", "Co", "Co", "Co", "Co", "Co", "Co", "Co", "Co", "Co", "Co", "Co", "Co", "Co", "Co", "Co", "Co", "Co", "Co", "Co", "Co", "Co", "Co", "Co", "Co", "Co", "Co", "Co", "Co", "Co", "Co", "Co", "Co", "Co", "Co", "Co", "Co", "Co", "Co", "Co", "Co", "Co", "Co", "Co", "Co", "Co", "Co", "Co", "Co", "Co", "Co", "Co", "Co", "Co", "Co", "Co", "Co", "Co", "Co", "Co", "Co"], "cell": [[10.5414, 0.0, 0.0], [0.0, 10.5414, 0.0], [0.0, 0.0, 10.5414]], "positions": [[0.001141, 0.002503, 0.005775], [0.001141, 1.882859, 1.886131], [1.881497, 0.002503, 1.886131], [1.881497, 1.882859, 0.005775], [0.001141, 0.002503, 3.466999], [0.001141, 1.751933, 5.276475], [1.750572, 0.002503, 5.276475], [1.775346, 1.776707, 3.539777], [0.001141, 0.002503, 7.085951], [0.001141, 1.882859, 8.666819], [1.881497, 0.002503, 8.666819], [1.775346, 1.776707, 7.013173], [0.001141, 3.463727, 0.005775], [0.001141, 5.273203, 1.755205], [1.775346, 3.536505, 1.779979], [1.750572, 5.273203, 0.005775], [0.001141, 3.547311, 3.550583], [0.001141, 5.273203, 5.276475], [1.767606, 3.528564, 5.276475], [1.767606, 5.273203, 3.531836], [0.001141, 3.547311, 7.002367], [0.001141, 5.273203, 8.797745], [1.775346, 3.536505, 8.772971], [1.767606, 5.273203, 7.021114], [0.001141, 7.082679, 0.005775], [0.001141, 8.663547, 1.886131], [1.775346, 7.009901, 1.779979], [1.881497, 8.663547, 0.005775], [0.001141, 6.999095, 3.550583], [0.001141, 8.794473, 5.276475], [1.767606, 7.017842, 5.276475], [1.775346, 8.769699, 3.539777], [0.001141, 6.999095, 7.002367], [0.001141, 8.663547, 8.666819], [1.775346, 7.009901, 8.772971], [1.775346, 8.769699, 7.013173], [3.462366, 0.002503, 0.005775], [3.535144, 1.776707, 1.779979], [5.271841, 0.002503, 1.755205], [5.271841, 1.751933, 0.005775], [3.54595, 0.002503, 3.550583], [3.527203, 1.768968, 5.276475], [5.271841, 0.002503, 5.276475], [5.271841, 1.768968, 3.531836], [3.54595, 0.002503, 7.002367], [3.535144, 1.776707, 8.772971], [5.271841, 0.002503, 8.797745], [5.271841, 1.768968, 7.021114], [3.54595, 3.547311, 0.005775], [3.527203, 5.273203, 1.77224], [5.271841, 3.528564, 1.77224], [5.271841, 5.273203, 0.005775], [3.52404, 3.525402, 3.528674], [3.52029, 5.273203, 5.276475], [5.271841, 3.521652, 5.276475], [5.271841, 5.273203, 3.524924], [3.52404, 3.525402, 7.024276], [3.527203, 5.273203, 8.78071], [5.271841, 3.528564, 8.78071], [5.271841, 5.273203, 7.028026], [3.54595, 6.999095, 0.005775], [3.535144, 8.769699, 1.779979], [5.271841, 7.017842, 1.77224], [5.271841, 8.794473, 0.005775], [3.52404, 7.021004, 3.528674], [3.527203, 8.777438, 5.276475], [5.271841, 7.024754, 5.276475], [5.271841, 8.777438, 3.531836], [3.52404, 7.021004, 7.024276], [3.535144, 8.769699, 8.772971], [5.271841, 7.017842, 8.78071], [5.271841, 8.777438, 7.021114], [7.081317, 0.002503, 0.005775], [7.008539, 1.776707, 1.779979], [8.662186, 0.002503, 1.886131], [8.662186, 1.882859, 0.005775], [6.997733, 0.002503, 3.550583], [7.01648, 1.768968, 5.276475], [8.793111, 0.002503, 5.276475], [8.768337, 1.776707, 3.539777], [6.997733, 0.002503, 7.002367], [7.008539, 1.776707, 8.772971], [8.662186, 0.002503, 8.666819], [8.768337, 1.776707, 7.013173], [6.997733, 3.547311, 0.005775], [7.01648, 5.273203, 1.77224], [8.768337, 3.536505, 1.779979], [8.793111, 5.273203, 0.005775], [7.019643, 3.525402, 3.528674], [7.023393, 5.273203, 5.276475], [8.776077, 3.528564, 5.276475], [8.776077, 5.273203, 3.531836], [7.019643, 3.525402, 7.024276], [7.01648, 5.273203, 8.78071], [8.768337, 3.536505, 8.772971], [8.776077, 5.273203, 7.021114], [6.997733, 6.999095, 0.005775], [7.008539, 8.769699, 1.779979], [8.768337, 7.009901, 1.779979], [8.662186, 8.663547, 0.005775], [7.019643, 7.021004, 3.528674], [7.01648, 8.777438, 5.276475], [8.776077, 7.017842, 5.276475], [8.768337, 8.769699, 3.539777], [7.019643, 7.021004, 7.024276], [7.008539, 8.769699, 8.772971], [8.768337, 7.009901, 8.772971], [8.768337, 8.769699, 7.013173]]}, "relaxed_by_dft_angstrom": {"symbols": ["Y", "Co", "Co", "Co", "Co", "Co", "Co", "Co", "Co", "Co", "Co", "Co", "Co", "Co", "Co", "Co", "Co", "Co", "Co", "Co", "Co", "Co", "Co", "Co", "Co", "Co", "Co", "Co", "Co", "Co", "Co", "Co", "Co", "Co", "Co", "Co", "Co", "Co", "Co", "Co", "Co", "Co", "Co", "Co", "Co", "Co", "Co", "Co", "Co", "Co", "Co", "Co", "Co", "Co", "Co", "Co", "Co", "Co", "Co", "Co", "Co", "Co", "Co", "Co", "Co", "Co", "Co", "Co", "Co", "Co", "Co", "Co", "Co", "Co", "Co", "Co", "Co", "Co", "Co", "Co", "Co", "Co", "Co", "Co", "Co", "Co", "Co", "Co", "Co", "Co", "Co", "Co", "Co", "Co", "Co", "Co", "Co", "Co", "Co", "Co", "Co", "Co", "Co", "Co", "Co", "Co", "Co", "Co"], "cell": [[10.5414, 0.0, 0.0], [0.0, 10.5414, 0.0], [0.0, 0.0, 10.5414]], "positions": [[0.001141, 0.002503, 0.005775], [0.001141, 1.869998, 1.87327], [1.868636, 0.002503, 1.87327], [1.868636, 1.869998, 0.005775], [0.001141, 0.002503, 3.489409], [0.001141, 1.75797, 5.276475], [1.756609, 0.002503, 5.276475], [1.775429, 1.77679, 3.535447], [0.001141, 0.002503, 7.063541], [0.001141, 1.869998, 8.67968], [1.868636, 0.002503, 8.67968], [1.775429, 1.77679, 7.017503], [0.001141, 3.486137, 0.005775], [0.001141, 5.273203, 1.761242], [1.775429, 3.532175, 1.780062], [1.756609, 5.273203, 0.005775], [0.001141, 3.54626, 3.549532], [0.001141, 5.273203, 5.276475], [1.767921, 3.527791, 5.276475], [1.767921, 5.273203, 3.531063], [0.001141, 3.54626, 7.003418], [0.001141, 5.273203, 8.791708], [1.775429, 3.532175, 8.772888], [1.767921, 5.273203, 7.021887], [0.001141, 7.060269, 0.005775], [0.001141, 8.676408, 1.87327], [1.775429, 7.014231, 1.780062], [1.868636, 8.676408, 0.005775], [0.001141, 7.000146, 3.549532], [0.001141, 8.788436, 5.276475], [1.767921, 7.018615, 5.276475], [1.775429, 8.769616, 3.535447], [0.001141, 7.000146, 7.003418], [0.001141, 8.676408, 8.67968], [1.775429, 7.014231, 8.772888], [1.775429, 8.769616, 7.017503], [3.484775, 0.002503, 0.005775], [3.530813, 1.77679, 1.780062], [5.271841, 0.002503, 1.761242], [5.271841, 1.75797, 0.005775], [3.544899, 0.002503, 3.549532], [3.526429, 1.769282, 5.276475], [5.271841, 0.002503, 5.276475], [5.271841, 1.769282, 3.531063], [3.544899, 0.002503, 7.003418], [3.530813, 1.77679, 8.772888], [5.271841, 0.002503, 8.791708], [5.271841, 1.769282, 7.021887], [3.544899, 3.54626, 0.005775], [3.526429, 5.273203, 1.772554], [5.271841, 3.527791, 1.772554], [5.271841, 5.273203, 0.005775], [3.523886, 3.525247, 3.528519], [3.522171, 5.273203, 5.276475], [5.271841, 3.523533, 5.276475], [5.271841, 5.273203, 3.526805], [3.523886, 3.525247, 7.024431], [3.526429, 5.273203, 8.780396], [5.271841, 3.527791, 8.780396], [5.271841, 5.273203, 7.026145], [3.544899, 7.000146, 0.005775], [3.530813, 8.769616, 1.780062], [5.271841, 7.018615, 1.772554], [5.271841, 8.788436, 0.005775], [3.523886, 7.021159, 3.528519], [3.526429, 8.777124, 5.276475], [5.271841, 7.022873, 5.276475], [5.271841, 8.777124, 3.531063], [3.523886, 7.021159, 7.024431], [3.530813, 8.769616, 8.772888], [5.271841, 7.018615, 8.780396], [5.271841, 8.777124, 7.021887], [7.058907, 0.002503, 0.005775], [7.012869, 1.77679, 1.780062], [8.675047, 0.002503, 1.87327], [8.675047, 1.869998, 0.005775], [6.998784, 0.002503, 3.549532], [7.017254, 1.769282, 5.276475], [8.787074, 0.002503, 5.276475], [8.768254, 1.77679, 3.535447], [6.998784, 0.002503, 7.003418], [7.012869, 1.77679, 8.772888], [8.675047, 0.002503, 8.67968], [8.768254, 1.77679, 7.017503], [6.998784, 3.54626, 0.005775], [7.017254, 5.273203, 1.772554], [8.768254, 3.532175, 1.780062], [8.787074, 5.273203, 0.005775], [7.019797, 3.525247, 3.528519], [7.021511, 5.273203, 5.276475], [8.775762, 3.527791, 5.276475], [8.775762, 5.273203, 3.531063], [7.019797, 3.525247, 7.024431], [7.017254, 5.273203, 8.780396], [8.768254, 3.532175, 8.772888], [8.775762, 5.273203, 7.021887], [6.998784, 7.000146, 0.005775], [7.012869, 8.769616, 1.780062], [8.768254, 7.014231, 1.780062], [8.675047, 8.676408, 0.005775], [7.019797, 7.021159, 3.528519], [7.017254, 8.777124, 5.276475], [8.775762, 7.018615, 5.276475], [8.768254, 8.769616, 3.535447], [7.019797, 7.021159, 7.024431], [7.012869, 8.769616, 8.772888], [8.768254, 7.014231, 8.772888], [8.768254, 8.769616, 7.017503]]}}, {"cell": "clean Σ5(210) tilt boundary", "dft_version": "0.2.0", "k_mesh": [5, 4, 2], "energy_eV": -451566.4246210194, "stress_GPa": [[1.6314, -0.0106, 0.0351], [-0.0106, 3.216, 0.0229], [0.0351, 0.0229, 0.1059]], "total_site_moment_bohr_magnetons": 171.86, "start_made_by": "relaxation in the learned potential PET-OMat", "start_angstrom": {"symbols": ["Co", "Co", "Co", "Co", "Co", "Co", "Co", "Co", "Co", "Co", "Co", "Co", "Co", "Co", "Co", "Co", "Co", "Co", "Co", "Co", "Co", "Co", "Co", "Co", "Co", "Co", "Co", "Co", "Co", "Co", "Co", "Co", "Co", "Co", "Co", "Co", "Co", "Co", "Co", "Co", "Co", "Co", "Co", "Co", "Co", "Co", "Co", "Co", "Co", "Co", "Co", "Co", "Co", "Co", "Co", "Co", "Co", "Co", "Co", "Co", "Co", "Co", "Co", "Co", "Co", "Co", "Co", "Co", "Co", "Co", "Co", "Co", "Co", "Co", "Co", "Co", "Co", "Co", "Co", "Co", "Co", "Co", "Co", "Co", "Co", "Co", "Co", "Co"], "cell": [[7.0276, 0.0, 0.0], [0.0, 7.857096, -0.0], [-1.7569, -0.78571, 17.805987]], "positions": [[1.753147, 3.133728, 14.070207], [3.510207, 4.693011, 14.590036], [1.753363, 6.259583, 15.442981], [1.753302, 3.944539, 16.295298], [3.510115, 5.486709, 17.005949], [5.267083, -0.78548, 17.817278], [1.753352, 1.585137, 0.82262], [3.510165, 3.127307, 1.533271], [3.510104, 0.812263, 2.385587], [1.75326, 2.378835, 3.238532], [3.510319, 3.938118, 3.758361], [1.752694, 5.520577, 12.975297], [1.753119, 3.137698, 11.877654], [3.509909, 4.696283, 11.354159], [3.509965, 2.325697, 10.513047], [1.753144, 3.947771, 9.649158], [1.753283, 1.571649, 8.914284], [3.510322, 3.124075, 8.17941], [1.753502, 4.74615, 7.315522], [1.753558, 2.375563, 6.474409], [3.510348, 3.934149, 5.950914], [3.510773, 1.551269, 4.853271], [3.510047, 7.062276, 14.070207], [5.267107, 0.764463, 14.590036], [3.510263, 2.331036, 15.442981], [3.510202, 0.015991, 16.295298], [5.267015, 1.558161, 17.005949], [-0.003617, 3.143068, 17.817278], [3.510252, 5.513685, 0.82262], [5.267065, 7.055855, 1.533271], [5.267004, 4.740811, 2.385587], [3.51016, 6.307383, 3.238532], [5.267219, 0.00957, 3.758361], [3.509594, 1.59203, 12.975297], [3.510019, 7.066245, 11.877654], [5.266809, 0.767735, 11.354159], [5.266865, 6.254244, 10.513047], [3.510044, 0.019223, 9.649158], [3.510183, 5.500197, 8.914284], [5.267222, 7.052623, 8.17941], [3.510402, 0.817602, 7.315522], [3.510458, 6.304111, 6.474409], [5.267248, 0.005601, 5.950914], [5.267673, 5.479817, 4.853271], [5.266947, 3.133728, 14.070207], [-0.003593, 4.693011, 14.590036], [5.267163, 6.259583, 15.442981], [5.267102, 3.944539, 16.295298], [-0.003685, 5.486709, 17.005949], [1.753283, -0.78548, 17.817278], [5.267152, 1.585137, 0.82262], [-0.003635, 3.127307, 1.533271], [-0.003696, 0.812263, 2.385587], [5.26706, 2.378835, 3.238532], [-0.003481, 3.938118, 3.758361], [5.266494, 5.520577, 12.975297], [5.266919, 3.137698, 11.877654], [-0.003891, 4.696283, 11.354159], [-0.003835, 2.325697, 10.513047], [5.266944, 3.947771, 9.649158], [5.267083, 1.571649, 8.914284], [-0.003478, 3.124075, 8.17941], [5.267302, 4.74615, 7.315522], [5.267358, 2.375563, 6.474409], [-0.003452, 3.934149, 5.950914], [-0.003027, 1.551269, 4.853271], [-0.003753, 7.062276, 14.070207], [1.753307, 0.764463, 14.590036], [-0.003537, 2.331036, 15.442981], [-0.003598, 0.015991, 16.295298], [1.753215, 1.558161, 17.005949], [3.510183, 3.143068, 17.817278], [-0.003548, 5.513685, 0.82262], [1.753265, 7.055855, 1.533271], [1.753204, 4.740811, 2.385587], [-0.00364, 6.307383, 3.238532], [1.753419, 0.00957, 3.758361], [-0.004206, 1.59203, 12.975297], [-0.003781, 7.066245, 11.877654], [1.753009, 0.767735, 11.354159], [1.753065, 6.254244, 10.513047], [-0.003756, 0.019223, 9.649158], [-0.003617, 5.500197, 8.914284], [1.753422, 7.052623, 8.17941], [-0.003398, 0.817602, 7.315522], [-0.003342, 6.304111, 6.474409], [1.753448, 0.005601, 5.950914], [1.753873, 5.479817, 4.853271]]}, "relaxed_by_dft_angstrom": {"symbols": ["Co", "Co", "Co", "Co", "Co", "Co", "Co", "Co", "Co", "Co", "Co", "Co", "Co", "Co", "Co", "Co", "Co", "Co", "Co", "Co", "Co", "Co", "Co", "Co", "Co", "Co", "Co", "Co", "Co", "Co", "Co", "Co", "Co", "Co", "Co", "Co", "Co", "Co", "Co", "Co", "Co", "Co", "Co", "Co", "Co", "Co", "Co", "Co", "Co", "Co", "Co", "Co", "Co", "Co", "Co", "Co", "Co", "Co", "Co", "Co", "Co", "Co", "Co", "Co", "Co", "Co", "Co", "Co", "Co", "Co", "Co", "Co", "Co", "Co", "Co", "Co", "Co", "Co", "Co", "Co", "Co", "Co", "Co", "Co", "Co", "Co", "Co", "Co"], "cell": [[7.0276, 0.0, 0.0], [0.0, 7.857096, 0.0], [-1.7569, -0.78571, 17.805987]], "positions": [[1.753403, 3.126752, 14.063715], [3.510309, 4.68473, 14.605615], [1.753304, 6.254845, 15.459917], [1.75337, 3.94184, 16.287407], [3.510266, 5.491234, 17.007361], [5.267083, -0.78548, 17.817278], [1.753201, 1.580612, 0.821207], [3.510097, 3.130007, 1.541161], [3.510163, 0.817001, 2.368651], [1.753158, 2.387116, 3.222953], [3.510063, 3.945094, 3.764853], [1.753025, 5.52484, 12.976732], [1.752983, 3.131037, 11.879602], [3.509924, 4.687573, 11.351225], [3.509956, 2.321942, 10.498071], [1.753191, 3.946679, 9.653115], [1.753283, 1.571649, 8.914284], [3.510276, 3.125167, 8.175454], [1.753511, 4.749904, 7.330497], [1.753543, 2.384273, 6.477343], [3.510484, 3.940809, 5.948966], [3.510442, 1.547006, 4.851836], [3.510303, 7.0553, 14.063715], [5.267209, 0.756182, 14.605615], [3.510204, 2.326297, 15.459917], [3.51027, 0.013292, 16.287407], [5.267166, 1.562686, 17.007361], [-0.003617, 3.143068, 17.817278], [3.510101, 5.50916, 0.821207], [5.266997, 7.058555, 1.541161], [5.267063, 4.745549, 2.368651], [3.510058, 6.315664, 3.222953], [5.266963, 0.016546, 3.764853], [3.509925, 1.596292, 12.976732], [3.509883, 7.059585, 11.879602], [5.266824, 0.759025, 11.351225], [5.266856, 6.25049, 10.498071], [3.510091, 0.018131, 9.653115], [3.510183, 5.500197, 8.914284], [5.267176, 7.053715, 8.175454], [3.510411, 0.821356, 7.330497], [3.510443, 6.312821, 6.477343], [5.267384, 0.012261, 5.948966], [5.267342, 5.475554, 4.851836], [5.267203, 3.126752, 14.063715], [-0.003491, 4.68473, 14.605615], [5.267104, 6.254845, 15.459917], [5.26717, 3.94184, 16.287407], [-0.003534, 5.491234, 17.007361], [1.753283, -0.78548, 17.817278], [5.267001, 1.580612, 0.821207], [-0.003703, 3.130007, 1.541161], [-0.003637, 0.817001, 2.368651], [5.266958, 2.387116, 3.222953], [-0.003737, 3.945094, 3.764853], [5.266825, 5.52484, 12.976732], [5.266783, 3.131037, 11.879602], [-0.003876, 4.687573, 11.351225], [-0.003844, 2.321942, 10.498071], [5.266991, 3.946679, 9.653115], [5.267083, 1.571649, 8.914284], [-0.003524, 3.125167, 8.175454], [5.267311, 4.749904, 7.330497], [5.267343, 2.384273, 6.477343], [-0.003316, 3.940809, 5.948966], [-0.003358, 1.547006, 4.851836], [-0.003497, 7.0553, 14.063715], [1.753409, 0.756182, 14.605615], [-0.003596, 2.326297, 15.459917], [-0.00353, 0.013292, 16.287407], [1.753366, 1.562686, 17.007361], [3.510183, 3.143068, 17.817278], [-0.003699, 5.50916, 0.821207], [1.753197, 7.058555, 1.541161], [1.753263, 4.745549, 2.368651], [-0.003742, 6.315664, 3.222953], [1.753163, 0.016546, 3.764853], [-0.003875, 1.596292, 12.976732], [-0.003917, 7.059585, 11.879602], [1.753024, 0.759025, 11.351225], [1.753056, 6.25049, 10.498071], [-0.003709, 0.018131, 9.653115], [-0.003617, 5.500197, 8.914284], [1.753376, 7.053715, 8.175454], [-0.003389, 0.821356, 7.330497], [-0.003357, 6.312821, 6.477343], [1.753584, 0.012261, 5.948966], [1.753542, 5.475554, 4.851836]]}}, {"cell": "Σ5(210) tilt boundary with one Y", "site": "in place of one Co, 1.1 Å from site 1, with like sites only 2.18 Å apart, 16 neighbours at 2.68–3.35 Å and the next at 3.68, -0.2 µB", "energy_from_the_grain_eV": -2.941, "dft_version": "0.2.0", "k_mesh": [5, 4, 2], "energy_eV": -450295.5174457739, "stress_GPa": [[-0.8973, -0.0083, 0.0287], [-0.0083, -0.1626, 0.0152], [0.0287, 0.0152, -3.0294]], "total_site_moment_bohr_magnetons": 168.3, "start_made_by": "relaxation in the learned potential PET-OMat", "start_angstrom": {"symbols": ["Co", "Co", "Co", "Co", "Co", "Co", "Co", "Co", "Co", "Co", "Co", "Co", "Co", "Co", "Co", "Co", "Co", "Co", "Co", "Co", "Co", "Co", "Y", "Co", "Co", "Co", "Co", "Co", "Co", "Co", "Co", "Co", "Co", "Co", "Co", "Co", "Co", "Co", "Co", "Co", "Co", "Co", "Co", "Co", "Co", "Co", "Co", "Co", "Co", "Co", "Co", "Co", "Co", "Co", "Co", "Co", "Co", "Co", "Co", "Co", "Co", "Co", "Co", "Co", "Co", "Co", "Co", "Co", "Co", "Co", "Co", "Co", "Co", "Co", "Co", "Co", "Co", "Co", "Co", "Co", "Co", "Co", "Co", "Co", "Co", "Co", "Co", "Co"], "cell": [[7.0276, 0.0, 0.0], [0.0, 7.857096, 0.0], [-1.7569, -0.78571, 17.805987]], "positions": [[1.648868, 3.120554, 14.118535], [3.509931, 4.809983, 14.99697], [1.742845, 6.30734, 15.531049], [1.758125, 3.957773, 16.387697], [3.510663, 5.570824, 17.191855], [5.26171, -0.745306, 17.86891], [1.753492, 1.620845, 0.851989], [3.514681, 3.16487, 1.56146], [3.511558, 0.872156, 2.401178], [1.754359, 2.444049, 3.247315], [3.515142, 3.992094, 3.766823], [1.300872, 5.264219, 12.97881], [1.637322, 3.127742, 11.830906], [3.51015, 4.06703, 12.951489], [3.510384, 2.382737, 10.508167], [1.754713, 3.975287, 9.560414], [1.784557, 1.600686, 8.892809], [3.509969, 3.168791, 8.137831], [1.741776, 4.813143, 7.260579], [1.761094, 2.436666, 6.466271], [3.511263, 3.999748, 5.935302], [3.512255, 1.603523, 4.865214], [3.507427, 6.985539, 12.97614], [5.274949, 0.798666, 14.689013], [3.510212, 2.370142, 15.463723], [3.510294, -0.006531, 16.193009], [5.233982, 1.575581, 17.044089], [-0.00361, 3.165672, 17.878952], [3.503942, 5.554819, 0.896226], [5.265297, 7.114129, 1.627212], [5.262964, 4.798308, 2.39128], [3.510033, 6.375243, 3.286017], [5.268019, 0.089382, 3.79902], [3.511944, 1.803579, 12.985171], [3.510542, 4.846237, 10.946442], [5.268376, 0.805486, 11.283295], [5.281621, 6.31472, 10.442702], [3.509976, 0.0137, 9.759977], [3.509608, 5.600951, 8.712526], [5.263513, 7.105505, 8.143983], [3.508278, 0.853191, 7.352133], [3.50896, 6.393459, 6.360128], [5.27226, 0.089658, 5.959115], [5.276155, 5.525108, 4.833081], [5.371962, 3.120872, 14.118919], [-0.00299, 4.698338, 14.89899], [5.276855, 6.307191, 15.530026], [5.262145, 3.957808, 16.38746], [-0.004126, 5.54589, 17.115034], [1.758128, -0.744925, 17.867722], [5.266182, 1.598631, 0.82237], [-0.008943, 3.163165, 1.557441], [-0.005414, 0.873316, 2.399357], [5.265142, 2.437031, 3.23071], [-0.008877, 3.995843, 3.7521], [5.71854, 5.26601, 12.980337], [5.382404, 3.129334, 11.830741], [-0.003276, 4.713988, 11.058786], [-0.00461, 2.301421, 10.391863], [5.265175, 3.975661, 9.559117], [5.236099, 1.599943, 8.891218], [-0.002957, 3.159961, 8.121992], [5.279123, 4.814485, 7.259804], [5.25924, 2.437246, 6.469755], [-0.003454, 3.981442, 5.91629], [-0.004908, 1.610704, 4.856457], [-0.002459, 7.086934, 14.088652], [1.74498, 0.800133, 14.691295], [-0.003963, 2.303586, 15.576129], [-0.004314, 0.028454, 16.348797], [1.78574, 1.576489, 17.045734], [3.509494, 3.176221, 17.866125], [0.002092, 5.553672, 0.897901], [1.754381, 7.115157, 1.598597], [1.757155, 4.797448, 2.403071], [-0.003794, 6.378705, 3.273753], [1.752284, 0.085861, 3.784341], [-0.003462, 1.573743, 12.981383], [-0.003428, 7.099139, 11.87547], [1.750965, 0.806075, 11.281888], [1.738684, 6.315772, 10.440672], [-0.003383, 0.043659, 9.613166], [-0.002965, 5.573095, 8.808047], [1.75695, 7.107179, 8.139983], [-0.0009, 0.878946, 7.327668], [-0.002612, 6.384715, 6.402104], [1.749374, 0.089001, 5.948496], [1.744914, 5.520608, 4.833434]]}, "relaxed_by_dft_angstrom": {"symbols": ["Co", "Co", "Co", "Co", "Co", "Co", "Co", "Co", "Co", "Co", "Co", "Co", "Co", "Co", "Co", "Co", "Co", "Co", "Co", "Co", "Co", "Co", "Y", "Co", "Co", "Co", "Co", "Co", "Co", "Co", "Co", "Co", "Co", "Co", "Co", "Co", "Co", "Co", "Co", "Co", "Co", "Co", "Co", "Co", "Co", "Co", "Co", "Co", "Co", "Co", "Co", "Co", "Co", "Co", "Co", "Co", "Co", "Co", "Co", "Co", "Co", "Co", "Co", "Co", "Co", "Co", "Co", "Co", "Co", "Co", "Co", "Co", "Co", "Co", "Co", "Co", "Co", "Co", "Co", "Co", "Co", "Co", "Co", "Co", "Co", "Co", "Co", "Co"], "cell": [[7.0276, 0.0, 0.0], [0.0, 7.857096, 0.0], [-1.7569, -0.78571, 17.805987]], "positions": [[1.660559, 3.139935, 14.117141], [3.510715, 4.784299, 14.980087], [1.747055, 6.299708, 15.499948], [1.7512, 3.94875, 16.395606], [3.509893, 5.561425, 17.174596], [5.26733, -0.751011, 17.861794], [1.754469, 1.616593, 0.84434], [3.516938, 3.160925, 1.557153], [3.513245, 0.870635, 2.398709], [1.752756, 2.440375, 3.242411], [3.511378, 3.993789, 3.761713], [1.329648, 5.30016, 12.986886], [1.642561, 3.151812, 11.838989], [3.509629, 4.08864, 12.941325], [3.51039, 2.366648, 10.516227], [1.743288, 3.970346, 9.553561], [1.77471, 1.595505, 8.897074], [3.511059, 3.170005, 8.156261], [1.74488, 4.806608, 7.267291], [1.761218, 2.432467, 6.471049], [3.508727, 3.990673, 5.934282], [3.510249, 1.600781, 4.861874], [3.509155, 6.988437, 12.985969], [5.286004, 0.806308, 14.647967], [3.509762, 2.345498, 15.463587], [3.509878, -0.003225, 16.206228], [5.244852, 1.569209, 17.039474], [-0.002634, 3.171361, 17.88293], [3.510795, 5.558355, 0.890986], [5.266336, 7.111895, 1.613389], [5.264107, 4.797856, 2.402184], [3.513812, 6.381017, 3.291003], [5.272007, 0.085062, 3.792294], [3.510096, 1.809233, 12.988608], [3.509709, 4.838281, 10.930144], [5.283608, 0.819611, 11.320962], [5.284658, 6.317869, 10.465623], [3.509844, 0.009628, 9.756272], [3.510768, 5.59805, 8.714615], [5.275192, 7.104621, 8.148581], [3.509384, 0.849727, 7.355782], [3.509312, 6.377724, 6.394068], [5.257034, 0.075879, 5.954202], [5.272916, 5.520851, 4.838601], [5.359038, 3.140294, 14.117228], [-0.004053, 4.698315, 14.871638], [5.272923, 6.299927, 15.499885], [5.268937, 3.947762, 16.396544], [-0.003919, 5.540585, 17.105744], [1.752903, -0.750767, 17.861854], [5.26573, 1.598582, 0.821223], [-0.011075, 3.160532, 1.551722], [-0.006865, 0.873083, 2.392347], [5.266902, 2.437592, 3.240083], [-0.005613, 3.993652, 3.7489], [5.689745, 5.300792, 12.986586], [5.37759, 3.152593, 11.838746], [-0.003131, 4.720983, 11.088956], [-0.003926, 2.331821, 10.394186], [5.277211, 3.971503, 9.553589], [5.245641, 1.595611, 8.896182], [-0.004103, 3.156884, 8.116616], [5.276138, 4.806826, 7.264422], [5.260018, 2.434392, 6.46779], [-0.001284, 3.987527, 5.915053], [-0.003328, 1.602439, 4.858214], [-0.00355, 7.08197, 14.089702], [1.734322, 0.806051, 14.648754], [-0.003731, 2.327037, 15.564939], [-0.003545, 0.023789, 16.337743], [1.77495, 1.570611, 17.040758], [3.508842, 3.175339, 17.858444], [-0.004775, 5.557493, 0.891041], [1.753741, 7.110674, 1.588378], [1.755644, 4.803384, 2.413418], [-0.007531, 6.379881, 3.279235], [1.748321, 0.079743, 3.77947], [-0.003895, 1.58343, 12.98911], [-0.002686, 7.094775, 11.879961], [1.736608, 0.819723, 11.320877], [1.735821, 6.31824, 10.463134], [-0.003338, 0.042711, 9.62333], [-0.003512, 5.56141, 8.816282], [1.745437, 7.105559, 8.145133], [-0.002415, 0.86715, 7.320182], [-0.002245, 6.384373, 6.416594], [1.763646, 0.077268, 5.94546], [1.747566, 5.521392, 4.836763]]}}, {"cell": "clean Σ5(310) tilt boundary", "dft_version": "0.2.0", "k_mesh": [5, 4, 2], "energy_eV": -492618.604804432, "stress_GPa": [[0.0488, 0.0481, -0.0132], [0.0481, 1.1617, 0.0395], [-0.0132, 0.0395, 0.5342]], "total_site_moment_bohr_magnetons": 187.54, "start_made_by": "relaxation in the learned potential PET-OMat", "start_angstrom": {"symbols": ["Co", "Co", "Co", "Co", "Co", "Co", "Co", "Co", "Co", "Co", "Co", "Co", "Co", "Co", "Co", "Co", "Co", "Co", "Co", "Co", "Co", "Co", "Co", "Co", "Co", "Co", "Co", "Co", "Co", "Co", "Co", "Co", "Co", "Co", "Co", "Co", "Co", "Co", "Co", "Co", "Co", "Co", "Co", "Co", "Co", "Co", "Co", "Co", "Co", "Co", "Co", "Co", "Co", "Co", "Co", "Co", "Co", "Co", "Co", "Co", "Co", "Co", "Co", "Co", "Co", "Co", "Co", "Co", "Co", "Co", "Co", "Co", "Co", "Co", "Co", "Co", "Co", "Co", "Co", "Co", "Co", "Co", "Co", "Co", "Co", "Co", "Co", "Co", "Co", "Co", "Co", "Co", "Co", "Co", "Co", "Co"], "cell": [[3.5138, 5.555806, 0.0], [-7.0276, 5.555806, 0.0], [0.0, 1.111161, 18.178242]], "positions": [[-2.636704, 10.810594, 14.196378], [-0.879789, 6.961, 14.578898], [-2.636742, 8.63243, 15.111154], [-4.393464, 4.709042, 15.663759], [-6.150515, 6.427801, 16.287619], [-0.879741, 8.071929, 16.793511], [-2.636578, 9.732866, 17.362056], [-4.393451, 5.840292, 17.896879], [-2.637217, 6.413641, 0.308053], [-0.88029, 8.076872, 0.842876], [-2.637127, 9.737809, 1.411421], [-0.880153, 5.826131, 1.917313], [-2.637203, 7.544891, 2.541173], [-0.880126, 9.177308, 3.093778], [-6.150879, 5.292933, 3.626034], [-0.880163, 6.999144, 4.008554], [-2.636998, 7.456499, 13.091003], [-0.879883, 9.191153, 13.092301], [-2.636728, 10.813626, 11.986656], [-0.880039, 6.962441, 11.600728], [-2.63668, 8.631593, 11.071899], [-4.393859, 4.705992, 10.527777], [-2.637061, 6.431985, 9.886999], [-0.880114, 8.075699, 9.394376], [-2.636754, 9.734039, 8.810556], [-4.393606, 5.821948, 8.317933], [-2.636809, 7.547941, 7.677155], [-0.880188, 9.178145, 7.133033], [-6.150629, 5.291491, 6.604204], [-0.88014, 6.996112, 6.218275], [-2.636985, 8.618585, 5.112631], [-4.39367, 4.797433, 5.113929], [0.877096, 5.254789, 14.196378], [-4.393589, 6.961, 14.578898], [0.877058, 3.076624, 15.111154], [-4.393464, 10.264847, 15.663759], [0.877085, 6.427801, 16.287619], [-4.393541, 8.071929, 16.793511], [0.877222, 4.177061, 17.362056], [2.634149, 5.840292, 17.896879], [-6.151017, 6.413641, 0.308053], [-4.39409, 8.076872, 0.842876], [0.876673, 4.182003, 1.411421], [-4.393953, 5.826131, 1.917313], [0.876597, 1.989085, 2.541173], [-4.393926, 9.177308, 3.093778], [0.876721, 5.292933, 3.626034], [-4.393963, 6.999144, 4.008554], [-6.150798, 7.456499, 13.091003], [-4.393683, 9.191153, 13.092301], [0.877072, 5.257821, 11.986656], [-4.393839, 6.962441, 11.600728], [0.87712, 3.075787, 11.071899], [-4.393859, 10.261798, 10.527777], [-6.150861, 6.431985, 9.886999], [-4.393914, 8.075699, 9.394376], [0.877046, 4.178233, 8.810556], [2.633994, 5.821948, 8.317933], [0.876991, 1.992135, 7.677155], [-4.393988, 9.178145, 7.133033], [0.876971, 5.291491, 6.604204], [-4.39394, 6.996112, 6.218275], [0.876815, 3.062779, 5.112631], [2.63393, 4.797433, 5.113929], [-2.636704, 5.254789, 14.196378], [2.634011, 6.961, 14.578898], [-2.636742, 3.076624, 15.111154], [-0.879664, 4.709042, 15.663759], [-2.636715, 6.427801, 16.287619], [-0.879741, 2.516124, 16.793511], [-2.636578, 4.177061, 17.362056], [-0.879651, 5.840292, 17.896879], [0.876583, 6.413641, 0.308053], [-0.88029, 2.521066, 0.842876], [-2.637127, 4.182003, 1.411421], [2.633647, 5.826131, 1.917313], [0.876597, 7.544891, 2.541173], [-0.880126, 3.621503, 3.093778], [-2.637079, 5.292933, 3.626034], [-0.880163, 1.443338, 4.008554], [0.876802, 7.456499, 13.091003], [-0.879883, 3.635347, 13.092301], [-2.636728, 5.257821, 11.986656], [2.633761, 6.962441, 11.600728], [-2.63668, 3.075787, 11.071899], [-0.880059, 4.705992, 10.527777], [0.876739, 6.431985, 9.886999], [-0.880114, 2.519893, 9.394376], [-2.636754, 4.178233, 8.810556], [-0.879806, 5.821948, 8.317933], [0.876991, 7.547941, 7.677155], [-0.880188, 3.62234, 7.133033], [-2.636829, 5.291491, 6.604204], [-0.88014, 1.440306, 6.218275], [-2.636985, 3.062779, 5.112631], [-0.87987, 4.797433, 5.113929]]}, "relaxed_by_dft_angstrom": {"symbols": ["Co", "Co", "Co", "Co", "Co", "Co", "Co", "Co", "Co", "Co", "Co", "Co", "Co", "Co", "Co", "Co", "Co", "Co", "Co", "Co", "Co", "Co", "Co", "Co", "Co", "Co", "Co", "Co", "Co", "Co", "Co", "Co", "Co", "Co", "Co", "Co", "Co", "Co", "Co", "Co", "Co", "Co", "Co", "Co", "Co", "Co", "Co", "Co", "Co", "Co", "Co", "Co", "Co", "Co", "Co", "Co", "Co", "Co", "Co", "Co", "Co", "Co", "Co", "Co", "Co", "Co", "Co", "Co", "Co", "Co", "Co", "Co", "Co", "Co", "Co", "Co", "Co", "Co", "Co", "Co", "Co", "Co", "Co", "Co", "Co", "Co", "Co", "Co", "Co", "Co", "Co", "Co", "Co", "Co", "Co", "Co"], "cell": [[3.5138, 5.555806, 0.0], [-7.0276, 5.555806, 0.0], [0.0, 1.111161, 18.178242]], "positions": [[-2.636446, 10.809522, 14.195969], [-0.879503, 6.940236, 14.581838], [-2.636291, 8.62345, 15.123669], [-4.393398, 4.700156, 15.673595], [-6.150312, 6.422511, 16.290955], [-0.879608, 8.066246, 16.784538], [-2.636683, 9.733011, 17.356532], [-4.393758, 5.841734, 17.901857], [-2.63691, 6.412199, 0.303075], [-0.880185, 8.076727, 0.8484], [-2.63726, 9.743492, 1.420394], [-0.880355, 5.831422, 1.913977], [-2.63727, 7.553777, 2.531337], [-0.880577, 9.186288, 3.081263], [-6.151165, 5.313697, 3.623094], [-0.880422, 7.000217, 4.008963], [-2.636435, 7.434305, 13.09108], [-0.879287, 9.23445, 13.08801], [-2.636367, 10.818494, 11.985196], [-0.879501, 6.948737, 11.59576], [-2.636293, 8.628003, 11.05985], [-4.393476, 4.69969, 10.51775], [-2.636699, 6.430099, 9.886192], [-0.87992, 8.073597, 9.393431], [-2.636948, 9.736141, 8.811501], [-4.393969, 5.823833, 8.31874], [-2.637192, 7.554242, 7.687182], [-0.880575, 9.181736, 7.145081], [-6.151167, 5.305195, 6.609172], [-0.8805, 6.991244, 6.219736], [-2.637581, 8.575288, 5.116922], [-4.394232, 4.819628, 5.113852], [0.877354, 5.253716, 14.195969], [-4.393303, 6.940236, 14.581838], [0.877509, 3.067644, 15.123669], [-4.393398, 10.255962, 15.673595], [0.877288, 6.422511, 16.290955], [-4.393408, 8.066246, 16.784538], [0.877117, 4.177205, 17.356532], [2.633842, 5.841734, 17.901857], [-6.15071, 6.412199, 0.303075], [-4.393985, 8.076727, 0.8484], [0.87654, 4.187686, 1.420394], [-4.394155, 5.831422, 1.913977], [0.87653, 1.997971, 2.531337], [-4.394377, 9.186288, 3.081263], [0.876435, 5.313697, 3.623094], [-4.394222, 7.000217, 4.008963], [-6.150235, 7.434305, 13.09108], [-4.393087, 9.23445, 13.08801], [0.877433, 5.262688, 11.985196], [-4.393301, 6.948737, 11.59576], [0.877507, 3.072197, 11.05985], [-4.393476, 10.255496, 10.51775], [-6.150499, 6.430099, 9.886192], [-4.39372, 8.073597, 9.393431], [0.876852, 4.180335, 8.811501], [2.633631, 5.823833, 8.31874], [0.876608, 1.998436, 7.687182], [-4.394375, 9.181736, 7.145081], [0.876433, 5.305195, 6.609172], [-4.3943, 6.991244, 6.219736], [0.876219, 3.019482, 5.116922], [2.633368, 4.819628, 5.113852], [-2.636446, 5.253716, 14.195969], [2.634297, 6.940236, 14.581838], [-2.636291, 3.067644, 15.123669], [-0.879598, 4.700156, 15.673595], [-2.636512, 6.422511, 16.290955], [-0.879608, 2.51044, 16.784538], [-2.636683, 4.177205, 17.356532], [-0.879958, 5.841734, 17.901857], [0.87689, 6.412199, 0.303075], [-0.880185, 2.520921, 0.8484], [-2.63726, 4.187686, 1.420394], [2.633445, 5.831422, 1.913977], [0.87653, 7.553777, 2.531337], [-0.880577, 3.630482, 3.081263], [-2.637365, 5.313697, 3.623094], [-0.880422, 1.444411, 4.008963], [0.877365, 7.434305, 13.09108], [-0.879287, 3.678644, 13.08801], [-2.636367, 5.262688, 11.985196], [2.634299, 6.948737, 11.59576], [-2.636293, 3.072197, 11.05985], [-0.879676, 4.69969, 10.51775], [0.877101, 6.430099, 9.886192], [-0.87992, 2.517791, 9.393431], [-2.636948, 4.180335, 8.811501], [-0.880169, 5.823833, 8.31874], [0.876608, 7.554242, 7.687182], [-0.880575, 3.62593, 7.145081], [-2.637367, 5.305195, 6.609172], [-0.8805, 1.435438, 6.219736], [-2.637581, 3.019482, 5.116922], [-0.880432, 4.819628, 5.113852]]}}, {"cell": "Σ5(310) tilt boundary with one Y", "site": "in place of one Co, 0.1 Å from site 2, 14 neighbours at 2.70–2.90 Å and the next at 3.41, -0.2 µB", "energy_from_the_grain_eV": -2.43, "dft_version": "0.2.0", "k_mesh": [5, 4, 2], "energy_eV": -491347.2043252103, "stress_GPa": [[-2.2523, 0.1302, -0.0198], [0.1302, -1.3934, -0.0292], [-0.0198, -0.0292, -2.2618]], "total_site_moment_bohr_magnetons": 183.86, "start_made_by": "relaxation in the learned potential PET-OMat", "start_angstrom": {"symbols": ["Co", "Co", "Co", "Co", "Co", "Co", "Co", "Co", "Co", "Co", "Co", "Co", "Co", "Co", "Co", "Co", "Co", "Co", "Co", "Co", "Co", "Co", "Co", "Co", "Co", "Co", "Co", "Co", "Co", "Co", "Co", "Co", "Co", "Co", "Co", "Co", "Co", "Co", "Co", "Co", "Co", "Co", "Co", "Co", "Co", "Co", "Co", "Co", "Co", "Co", "Co", "Co", "Co", "Co", "Co", "Co", "Co", "Co", "Co", "Co", "Co", "Co", "Co", "Co", "Co", "Co", "Co", "Co", "Co", "Co", "Co", "Co", "Co", "Co", "Co", "Co", "Co", "Co", "Co", "Co", "Co", "Y", "Co", "Co", "Co", "Co", "Co", "Co", "Co", "Co", "Co", "Co", "Co", "Co", "Co", "Co"], "cell": [[3.5138, 5.555806, 0.0], [-7.0276, 5.555806, 0.0], [0.0, 1.111161, 18.178242]], "positions": [[-2.601164, 10.761491, 14.212654], [-0.907236, 6.85179, 14.57808], [-2.611245, 8.588245, 15.168591], [-4.431402, 4.694179, 15.786074], [-6.138796, 6.417778, 16.343607], [-0.89006, 8.039414, 16.824114], [-2.633172, 9.722811, 17.429096], [-4.396167, 5.843051, 17.961366], [-2.635485, 6.408857, 0.352552], [-0.877555, 8.073305, 0.881343], [-2.637436, 9.753701, 1.454541], [-0.875205, 5.838516, 1.940885], [-2.635222, 7.568173, 2.550975], [-0.879276, 9.198043, 3.095826], [-6.150565, 5.33178, 3.639736], [-0.878379, 7.014811, 4.009715], [-2.67388, 7.469275, 13.09573], [-0.797054, 9.166472, 13.093083], [-2.600845, 10.771137, 11.980406], [-0.906429, 6.86389, 11.607808], [-2.610649, 8.594108, 11.024621], [-4.431934, 4.694659, 10.417578], [-2.643739, 6.425842, 9.82731], [-0.890996, 8.049636, 9.363945], [-2.632088, 9.732022, 8.747532], [-4.394915, 5.829064, 8.266778], [-2.633917, 7.558705, 7.640799], [-0.875509, 9.184473, 7.118561], [-6.153714, 5.32222, 6.57953], [-0.866336, 7.003548, 6.20389], [-2.636307, 8.5881, 5.113198], [-4.393333, 4.835052, 5.108726], [1.046519, 5.294304, 14.252737], [-4.416819, 6.984423, 14.672822], [0.938888, 3.075449, 15.218033], [-4.325821, 10.243193, 15.76225], [0.875909, 6.41903, 16.340372], [-4.381652, 8.064883, 16.855254], [0.884911, 4.183574, 17.396339], [2.639033, 5.852852, 17.941506], [-6.15503, 6.420731, 0.334468], [-4.395298, 8.085857, 0.889253], [0.880684, 4.196138, 1.449618], [-4.397013, 5.842034, 1.942622], [0.875177, 2.012202, 2.55153], [-4.393075, 9.198345, 3.097271], [0.875498, 5.329248, 3.635014], [-4.392289, 7.016743, 4.009943], [-6.114759, 7.330197, 13.094433], [-4.481436, 9.216581, 13.091687], [1.041711, 5.302742, 11.934618], [-4.415427, 6.993764, 11.511841], [0.936859, 3.081389, 10.975651], [-4.323979, 10.242402, 10.442259], [-6.138378, 6.427987, 9.843447], [-4.380347, 8.076378, 9.331534], [0.884172, 4.191853, 8.782566], [2.638513, 5.838291, 8.290079], [0.870831, 2.013238, 7.668116], [-4.395562, 9.195057, 7.113317], [0.880767, 5.318167, 6.587157], [-4.402528, 7.009983, 6.204448], [0.877058, 3.032508, 5.109033], [2.631748, 4.837721, 5.105127], [-2.83231, 5.325955, 14.233377], [2.686624, 6.913241, 14.671038], [-2.724594, 3.041422, 15.189661], [-0.896027, 4.751807, 15.792929], [-2.644744, 6.413397, 16.357614], [-0.880087, 2.529032, 16.789451], [-2.644868, 4.170812, 17.396901], [-0.879651, 5.839945, 17.955323], [0.88336, 6.414826, 0.333763], [-0.878857, 2.522707, 0.872454], [-2.637662, 4.191365, 1.451106], [2.634357, 5.840336, 1.939605], [0.878597, 7.565298, 2.548476], [-0.87933, 3.641998, 3.091788], [-2.635075, 5.329388, 3.635756], [-0.880776, 1.461416, 4.011494], [0.870278, 7.331516, 13.095386], [-0.886152, 3.895035, 13.096752], [-2.826777, 5.335624, 11.953975], [2.684686, 6.923345, 11.514977], [-2.722026, 3.048086, 11.003773], [-0.897172, 4.751703, 10.412591], [0.873925, 6.430176, 9.846119], [-0.881044, 2.539931, 9.398568], [-2.644939, 4.181065, 8.779316], [-0.880677, 5.82487, 8.272219], [0.883842, 7.563971, 7.669334], [-0.879463, 3.633563, 7.130213], [-2.637231, 5.316807, 6.580513], [-0.880837, 1.450013, 6.208178], [-2.635535, 3.032244, 5.108405], [-0.877724, 4.830491, 5.11145]]}, "relaxed_by_dft_angstrom": {"symbols": ["Co", "Co", "Co", "Co", "Co", "Co", "Co", "Co", "Co", "Co", "Co", "Co", "Co", "Co", "Co", "Co", "Co", "Co", "Co", "Co", "Co", "Co", "Co", "Co", "Co", "Co", "Co", "Co", "Co", "Co", "Co", "Co", "Co", "Co", "Co", "Co", "Co", "Co", "Co", "Co", "Co", "Co", "Co", "Co", "Co", "Co", "Co", "Co", "Co", "Co", "Co", "Co", "Co", "Co", "Co", "Co", "Co", "Co", "Co", "Co", "Co", "Co", "Co", "Co", "Co", "Co", "Co", "Co", "Co", "Co", "Co", "Co", "Co", "Co", "Co", "Co", "Co", "Co", "Co", "Co", "Co", "Y", "Co", "Co", "Co", "Co", "Co", "Co", "Co", "Co", "Co", "Co", "Co", "Co", "Co", "Co"], "cell": [[3.5138, 5.555806, 0.0], [-7.0276, 5.555806, 0.0], [0.0, 1.111161, 18.178242]], "positions": [[-2.587763, 10.763034, 14.216641], [-0.924047, 6.875132, 14.5875], [-2.613879, 8.599476, 15.178807], [-4.423449, 4.685237, 15.776413], [-6.135087, 6.416142, 16.349304], [-0.892213, 8.038851, 16.842055], [-2.630528, 9.722042, 17.432955], [-4.394988, 5.840951, 17.961276], [-2.635994, 6.408426, 0.356099], [-0.87642, 8.074044, 0.886537], [-2.637477, 9.752418, 1.457151], [-0.873985, 5.836552, 1.941714], [-2.633972, 7.566363, 2.556487], [-0.880309, 9.198507, 3.101174], [-6.151067, 5.331683, 3.637819], [-0.87721, 7.014352, 4.010147], [-2.704688, 7.493201, 13.096072], [-0.810129, 9.174628, 13.09449], [-2.58288, 10.772572, 11.974164], [-0.924322, 6.88027, 11.604386], [-2.609772, 8.604405, 11.014993], [-4.423483, 4.68451, 10.42034], [-2.64501, 6.419286, 9.828111], [-0.892812, 8.048899, 9.343027], [-2.629643, 9.731779, 8.741546], [-4.391866, 5.830474, 8.264897], [-2.632486, 7.556775, 7.633587], [-0.874169, 9.19013, 7.112903], [-6.154717, 5.320521, 6.581079], [-0.860684, 7.008574, 6.203553], [-2.634861, 8.59134, 5.1105], [-4.394181, 4.843711, 5.10704], [1.04286, 5.290009, 14.258741], [-4.410486, 7.007099, 14.691113], [0.938454, 3.079125, 15.213297], [-4.328913, 10.248629, 15.7571], [0.874479, 6.414838, 16.331783], [-4.381274, 8.069346, 16.873626], [0.884431, 4.185187, 17.399383], [2.640136, 5.851441, 17.940072], [-6.156639, 6.421525, 0.339009], [-4.394629, 8.085968, 0.8942], [0.879275, 4.192881, 1.450529], [-4.397259, 5.839777, 1.944844], [0.874686, 2.011451, 2.556619], [-4.392811, 9.198646, 3.10166], [0.875184, 5.324572, 3.63185], [-4.39132, 7.018848, 4.009533], [-6.059953, 7.315175, 13.093294], [-4.456553, 9.242296, 13.090794], [1.040012, 5.293615, 11.927785], [-4.407323, 7.016185, 11.494112], [0.935797, 3.081342, 10.975866], [-4.323859, 10.244342, 10.446375], [-6.134768, 6.425101, 9.836991], [-4.37957, 8.078412, 9.311752], [0.882637, 4.191933, 8.782254], [2.637362, 5.837642, 8.291942], [0.866683, 2.014666, 7.663251], [-4.396398, 9.197205, 7.108518], [0.881317, 5.31289, 6.59086], [-4.406947, 7.014466, 6.203786], [0.874993, 3.03334, 5.102674], [2.630654, 4.842473, 5.103862], [-2.834191, 5.334952, 14.231611], [2.694209, 6.922817, 14.656823], [-2.720986, 3.041773, 15.184723], [-0.899173, 4.752719, 15.776257], [-2.648449, 6.408816, 16.357749], [-0.878776, 2.525194, 16.796921], [-2.645899, 4.16825, 17.402511], [-0.882197, 5.837847, 17.954483], [0.884645, 6.409285, 0.332684], [-0.879865, 2.522009, 0.875188], [-2.637087, 4.190448, 1.452771], [2.633459, 5.838369, 1.940184], [0.878282, 7.564043, 2.552481], [-0.878947, 3.641085, 3.098093], [-2.63321, 5.325359, 3.635257], [-0.883649, 1.461099, 4.011322], [0.831691, 7.288446, 13.094435], [-0.89177, 3.812857, 13.097719], [-2.833126, 5.341277, 11.956433], [2.69282, 6.925809, 11.531428], [-2.721125, 3.045406, 11.003546], [-0.902784, 4.752865, 10.423482], [0.870151, 6.421319, 9.855849], [-0.881286, 2.533686, 9.393392], [-2.645025, 4.179742, 8.773826], [-0.882664, 5.824624, 8.270494], [0.884241, 7.559865, 7.670859], [-0.883024, 3.634523, 7.128135], [-2.636252, 5.320416, 6.578917], [-0.88441, 1.45239, 6.208062], [-2.635683, 3.035719, 5.106558], [-0.875121, 4.835079, 5.113061]]}}, {"cell": "Σ5(310) tilt boundary with one Y", "site": "in place of one Co, 1.2 Å from site 4, 20 neighbours at 2.74–3.61 Å and the next at 3.92, -0.2 µB", "energy_from_the_grain_eV": -2.256, "dft_version": "0.2.0", "k_mesh": [5, 4, 2], "energy_eV": -491346.93539023114, "stress_GPa": [[-2.926, -0.2124, 0.0575], [-0.2124, -1.6398, 1.9313], [0.0575, 1.9313, -3.3469]], "total_site_moment_bohr_magnetons": 184.35, "start_made_by": "relaxation in the learned potential PET-OMat", "start_angstrom": {"symbols": ["Co", "Co", "Co", "Co", "Co", "Co", "Co", "Co", "Co", "Co", "Co", "Co", "Co", "Co", "Co", "Co", "Co", "Co", "Co", "Co", "Co", "Co", "Co", "Co", "Co", "Co", "Y", "Co", "Co", "Co", "Co", "Co", "Co", "Co", "Co", "Co", "Co", "Co", "Co", "Co", "Co", "Co", "Co", "Co", "Co", "Co", "Co", "Co", "Co", "Co", "Co", "Co", "Co", "Co", "Co", "Co", "Co", "Co", "Co", "Co", "Co", "Co", "Co", "Co", "Co", "Co", "Co", "Co", "Co", "Co", "Co", "Co", "Co", "Co", "Co", "Co", "Co", "Co", "Co", "Co", "Co", "Co", "Co", "Co", "Co", "Co", "Co", "Co", "Co", "Co", "Co", "Co", "Co", "Co", "Co", "Co"], "cell": [[3.5138, 5.555806, 0.0], [-7.0276, 5.555806, 0.0], [0.0, 1.111161, 18.178242]], "positions": [[-2.611238, 10.836856, 14.283901], [-0.862136, 6.977988, 14.624388], [-2.613799, 8.658533, 15.145697], [-4.351614, 4.753053, 15.702828], [-6.126834, 6.508928, 16.327987], [-0.854789, 8.147434, 16.788199], [-2.609926, 9.834577, 17.345], [-4.360338, 5.95469, 17.901208], [-2.612176, 6.530743, 0.261434], [-0.860833, 8.211429, 0.813217], [-2.611399, 9.90289, 1.360311], [-0.860533, 5.997635, 1.871668], [-2.651302, 7.741103, 2.396467], [-0.864169, 9.367716, 3.002063], [-6.041123, 5.481182, 3.53054], [-1.008248, 7.155861, 3.936977], [-2.637344, 7.390126, 13.157327], [-0.865403, 9.200711, 13.155462], [-2.646147, 10.678289, 12.104622], [-0.875542, 6.840291, 11.702159], [-2.678366, 8.493937, 11.148203], [-4.426329, 4.53093, 10.628485], [-2.647126, 6.332816, 9.890672], [-0.918942, 7.922182, 9.516214], [-2.840071, 9.420699, 8.921752], [-4.524279, 5.450223, 8.457777], [-2.969921, 6.917643, 6.800923], [-1.089184, 8.87104, 7.349453], [-6.239979, 4.863458, 6.819554], [-0.17057, 7.266458, 5.978412], [-2.581042, 8.852452, 4.798294], [-4.326209, 4.877029, 5.267818], [0.902134, 5.282941, 14.262216], [-4.376363, 6.973902, 14.646313], [0.898129, 3.108077, 15.144717], [-4.374247, 10.314656, 15.712276], [0.898275, 6.505402, 16.307244], [-4.370541, 8.152727, 16.79198], [0.895914, 4.287835, 17.35887], [2.656532, 5.965293, 17.896878], [-6.119979, 6.551235, 0.299882], [-4.377088, 8.233685, 0.802594], [0.920813, 4.367202, 1.416207], [-4.351895, 6.017622, 1.890398], [1.000224, 2.179723, 2.520143], [-4.368438, 9.403718, 3.053767], [0.860587, 5.641591, 3.705404], [-4.22399, 7.186737, 4.116628], [-6.130895, 7.386985, 13.160112], [-4.385964, 9.19431, 13.174766], [0.868649, 5.151078, 12.083259], [-4.401248, 6.79256, 11.687037], [0.891388, 2.955515, 11.138348], [-4.4057, 10.125699, 10.645323], [-6.193258, 6.201158, 10.019587], [-4.471407, 7.831702, 9.452179], [0.967125, 4.077863, 8.943558], [2.621364, 5.707817, 8.354877], [0.925391, 1.652259, 7.852456], [-4.732726, 9.03179, 6.972387], [0.931893, 5.357108, 6.635596], [-5.915031, 6.797859, 5.572631], [0.838643, 3.415849, 4.880967], [2.731125, 5.04258, 5.101132], [-2.616469, 5.271426, 14.206492], [2.653148, 6.981436, 14.638418], [-2.611255, 3.108893, 15.142897], [-0.867296, 4.758914, 15.690207], [-2.608111, 6.484897, 16.296332], [-0.849489, 2.606015, 16.799189], [-2.600172, 4.271593, 17.364984], [-0.850754, 5.946628, 17.90079], [0.910915, 6.529184, 0.2664], [-0.822292, 2.65896, 0.861011], [-2.605944, 4.333156, 1.384763], [2.671102, 5.991878, 1.90729], [0.895333, 7.683716, 2.397935], [-0.793918, 3.880327, 3.03214], [-2.658871, 5.479309, 3.561023], [-0.766578, 1.642162, 3.934356], [0.888975, 7.402444, 13.146958], [-0.86895, 3.645767, 13.143284], [-2.618512, 5.169767, 11.991335], [2.645962, 6.824903, 11.716945], [-2.601328, 2.964131, 11.114622], [-0.838383, 4.615208, 10.544711], [0.896082, 6.293365, 10.019882], [-0.788646, 2.383798, 9.500669], [-2.586926, 4.115397, 8.98713], [-0.811953, 5.718405, 8.281271], [0.932069, 7.491271, 8.030535], [-0.413445, 3.507866, 7.213102], [-2.565335, 4.087897, 6.694869], [-1.180354, 1.644932, 6.161796], [-2.562243, 3.14929, 4.523118], [-0.997915, 5.056464, 5.2623]]}, "relaxed_by_dft_angstrom": {"symbols": ["Co", "Co", "Co", "Co", "Co", "Co", "Co", "Co", "Co", "Co", "Co", "Co", "Co", "Co", "Co", "Co", "Co", "Co", "Co", "Co", "Co", "Co", "Co", "Co", "Co", "Co", "Y", "Co", "Co", "Co", "Co", "Co", "Co", "Co", "Co", "Co", "Co", "Co", "Co", "Co", "Co", "Co", "Co", "Co", "Co", "Co", "Co", "Co", "Co", "Co", "Co", "Co", "Co", "Co", "Co", "Co", "Co", "Co", "Co", "Co", "Co", "Co", "Co", "Co", "Co", "Co", "Co", "Co", "Co", "Co", "Co", "Co", "Co", "Co", "Co", "Co", "Co", "Co", "Co", "Co", "Co", "Co", "Co", "Co", "Co", "Co", "Co", "Co", "Co", "Co", "Co", "Co", "Co", "Co", "Co", "Co"], "cell": [[3.5138, 5.555806, 0.0], [-7.0276, 5.555806, 0.0], [0.0, 1.111161, 18.178242]], "positions": [[-2.61225, 10.824097, 14.292066], [-0.858106, 6.986624, 14.629973], [-2.613193, 8.658449, 15.147061], [-4.352992, 4.760755, 15.703091], [-6.126019, 6.513008, 16.317462], [-0.859136, 8.148763, 16.7906], [-2.613671, 9.832248, 17.339942], [-4.367508, 5.953438, 17.901558], [-2.620887, 6.52836, 0.270763], [-0.874747, 8.200525, 0.811004], [-2.617977, 9.890962, 1.362511], [-0.879905, 5.989863, 1.880244], [-2.671262, 7.72484, 2.444193], [-0.867288, 9.338993, 2.986878], [-6.0309, 5.450142, 3.546833], [-1.009664, 7.141613, 3.954522], [-2.618559, 7.406631, 13.156983], [-0.839126, 9.218278, 13.188566], [-2.642832, 10.673974, 12.11159], [-0.859237, 6.875751, 11.670953], [-2.678037, 8.49069, 11.156262], [-4.407076, 4.548237, 10.658132], [-2.636281, 6.356852, 9.873588], [-0.878976, 7.954243, 9.521818], [-2.865252, 9.394779, 8.949944], [-4.571836, 5.409442, 8.468784], [-2.983417, 6.881908, 6.79447], [-1.076775, 8.854255, 7.345979], [-6.283571, 4.76698, 6.818166], [-0.1755, 7.289114, 5.991237], [-2.586985, 8.858736, 4.781163], [-4.362091, 4.820405, 5.283288], [0.903608, 5.290569, 14.263893], [-4.365933, 6.983629, 14.644243], [0.898185, 3.111557, 15.143132], [-4.377707, 10.323209, 15.704056], [0.896151, 6.50604, 16.307803], [-4.370848, 8.154511, 16.792296], [0.893926, 4.281525, 17.356034], [2.656968, 5.961881, 17.893694], [-6.118705, 6.543346, 0.297025], [-4.372679, 8.225317, 0.798858], [0.912827, 4.35704, 1.407441], [-4.357953, 6.005988, 1.898868], [0.982221, 2.165498, 2.504656], [-4.380028, 9.39627, 3.059742], [0.853391, 5.594385, 3.678201], [-4.302549, 7.207884, 4.139819], [-6.121878, 7.363824, 13.165887], [-4.404338, 9.190368, 13.203947], [0.870308, 5.174205, 12.082857], [-4.388434, 6.787901, 11.691111], [0.908283, 2.962846, 11.170426], [-4.401679, 10.12564, 10.678603], [-6.200764, 6.216608, 10.044343], [-4.495114, 7.804485, 9.458514], [1.031362, 4.080918, 8.948369], [2.64274, 5.721442, 8.341412], [0.917398, 1.653416, 7.852926], [-4.782608, 8.997907, 6.870947], [0.972631, 5.391636, 6.617718], [-5.947375, 6.748896, 5.628675], [0.81572, 3.413522, 4.847453], [2.71859, 5.050783, 5.08196], [-2.616932, 5.27891, 14.206243], [2.649215, 6.999897, 14.637857], [-2.612461, 3.116553, 15.141526], [-0.865623, 4.761077, 15.682852], [-2.610516, 6.485384, 16.298564], [-0.853321, 2.604862, 16.802452], [-2.605756, 4.264684, 17.362791], [-0.856459, 5.944185, 17.898986], [0.902034, 6.522109, 0.270728], [-0.832367, 2.650661, 0.848407], [-2.61471, 4.320304, 1.386033], [2.668782, 5.979993, 1.901715], [0.890924, 7.658824, 2.401074], [-0.819065, 3.858796, 3.027739], [-2.687114, 5.465634, 3.603138], [-0.759608, 1.616754, 3.921901], [0.886155, 7.414164, 13.142709], [-0.854584, 3.656068, 13.153062], [-2.575399, 5.19017, 11.9883], [2.65314, 6.845498, 11.718299], [-2.562191, 2.990217, 11.112104], [-0.800687, 4.640716, 10.526898], [0.939918, 6.328622, 10.023365], [-0.758113, 2.428214, 9.50978], [-2.555277, 4.163712, 8.959951], [-0.783762, 5.757068, 8.262335], [0.973667, 7.529328, 8.033852], [-0.383142, 3.540146, 7.229459], [-2.554737, 4.052239, 6.633966], [-1.222153, 1.7759, 6.12513], [-2.581439, 3.169935, 4.498274], [-0.962127, 5.016153, 5.271472]]}}, {"cell": "clean Σ5(100) twist boundary", "dft_version": "0.2.0", "k_mesh": [4, 4, 2], "energy_eV": -513145.8008726877, "stress_GPa": [[2.1205, -0.0032, 0.052], [-0.0032, 2.1253, -0.1039], [0.052, -0.1039, 0.7762]], "total_site_moment_bohr_magnetons": 195.7, "start_made_by": "relaxation in the learned potential PET-OMat", "start_angstrom": {"symbols": ["Co", "Co", "Co", "Co", "Co", "Co", "Co", "Co", "Co", "Co", "Co", "Co", "Co", "Co", "Co", "Co", "Co", "Co", "Co", "Co", "Co", "Co", "Co", "Co", "Co", "Co", "Co", "Co", "Co", "Co", "Co", "Co", "Co", "Co", "Co", "Co", "Co", "Co", "Co", "Co", "Co", "Co", "Co", "Co", "Co", "Co", "Co", "Co", "Co", "Co", "Co", "Co", "Co", "Co", "Co", "Co", "Co", "Co", "Co", "Co", "Co", "Co", "Co", "Co", "Co", "Co", "Co", "Co", "Co", "Co", "Co", "Co", "Co", "Co", "Co", "Co", "Co", "Co", "Co", "Co", "Co", "Co", "Co", "Co", "Co", "Co", "Co", "Co", "Co", "Co", "Co", "Co", "Co", "Co", "Co", "Co", "Co", "Co", "Co", "Co"], "cell": [[7.453895, -2.484632, 0.0], [2.484632, 7.453895, 0.0], [0.041411, -0.082821, 18.012229]], "positions": [[7.555285, 2.411191, 14.566749], [2.457577, 2.412761, 14.564645], [2.53662, 4.83325, 14.547994], [4.999454, 2.428413, 14.39701], [7.508661, -0.006897, 14.579157], [8.761604, 3.664341, 16.238944], [3.777966, 3.635213, 16.248772], [6.243269, 1.19243, 16.242713], [1.264661, 1.160509, 16.253542], [1.291151, 3.660859, 16.351185], [2.486001, 7.464932, 0.010518], [7.440442, 0.000803, 0.009139], [7.444361, 2.511895, 0.010707], [2.500426, 2.479785, 0.010321], [2.503322, 4.995065, 0.011922], [1.223394, 1.243916, 1.786878], [1.245772, 3.738006, 1.681547], [8.720062, 3.747938, 1.788441], [3.739682, 3.717143, 1.787354], [6.204811, 1.275381, 1.787699], [2.422438, 2.496818, 3.469056], [2.486878, 4.914631, 3.468794], [2.488417, 7.46432, 3.637353], [7.458682, 0.075435, 3.467399], [7.521989, 2.493816, 3.467871], [2.769241, 5.7717, 12.472725], [7.165768, -0.792041, 12.474829], [6.664953, 2.788164, 12.49148], [8.703415, 1.23207, 12.642464], [3.291428, 2.215989, 12.460317], [6.980185, 1.015601, 10.80053], [1.482067, 2.015431, 10.790702], [8.460918, 2.968712, 10.796761], [2.963584, 3.974241, 10.785932], [7.464391, -2.47404, 10.688289], [8.698516, 1.25148, 9.016727], [3.215246, 2.239615, 9.018106], [2.741839, 5.705359, 9.016538], [7.203685, -0.715155, 9.016925], [6.733015, 2.747258, 9.015323], [2.964139, 3.974005, 7.240367], [4.972838, 2.495453, 7.345698], [6.980726, 1.01503, 7.238804], [1.48323, 2.018467, 7.239891], [8.462793, 2.970995, 7.239546], [7.170519, -0.787765, 5.558189], [6.658802, 2.782363, 5.558451], [8.699477, 1.253781, 5.389892], [3.285895, 2.209428, 5.559846], [2.773953, 5.778308, 5.559375], [2.586021, -0.073441, 14.566749], [7.426841, 4.897393, 14.564645], [5.021252, -0.136013, 14.547994], [2.514822, 7.397676, 14.39701], [5.024029, 4.962367, 14.579157], [3.792341, 1.17971, 16.238944], [6.262598, -1.33405, 16.248772], [3.758637, 6.161694, 16.242713], [6.233924, 3.645141, 16.253542], [6.260415, 6.145491, 16.351185], [4.970633, 2.495669, 0.010518], [4.95581, 4.970066, 0.009139], [2.475097, 0.027263, 0.010707], [7.469689, 4.964416, 0.010321], [4.987954, 0.025801, 0.011922], [6.192657, 3.728548, 1.786878], [6.215035, 6.222638, 1.681547], [3.750799, 1.263307, 1.788441], [6.224313, -1.25212, 1.787354], [3.720179, 6.244645, 1.787699], [7.391701, 4.98145, 3.469056], [4.97151, -0.054632, 3.468794], [4.973049, 2.495057, 3.637353], [4.97405, 5.044698, 3.467399], [2.552725, 0.009185, 3.467871], [5.253872, 0.802436, 12.472725], [4.681136, 4.177223, 12.474829], [1.69569, 0.303532, 12.49148], [3.734152, -1.252562, 12.642464], [8.260691, 4.700621, 12.460317], [4.495553, 5.984865, 10.80053], [6.451331, 4.500063, 10.790702], [3.491655, 0.48408, 10.796761], [5.448216, -0.995022, 10.785932], [4.979759, 2.495223, 10.688289], [3.729253, -1.233151, 9.016727], [8.184509, 4.724247, 9.018106], [5.226471, 0.736095, 9.016538], [4.719053, 4.254109, 9.016925], [1.763752, 0.262626, 9.015323], [5.448771, -0.995259, 7.240367], [7.45747, -2.473811, 7.345698], [4.496095, 5.984294, 7.238804], [6.452494, 4.503098, 7.239891], [3.49353, 0.486364, 7.239546], [4.685887, 4.181498, 5.558189], [1.689539, 0.297731, 5.558451], [3.730213, -1.230851, 5.389892], [8.255159, 4.69406, 5.559846], [5.258585, 0.809045, 5.559375]]}, "relaxed_by_dft_angstrom": {"symbols": ["Co", "Co", "Co", "Co", "Co", "Co", "Co", "Co", "Co", "Co", "Co", "Co", "Co", "Co", "Co", "Co", "Co", "Co", "Co", "Co", "Co", "Co", "Co", "Co", "Co", "Co", "Co", "Co", "Co", "Co", "Co", "Co", "Co", "Co", "Co", "Co", "Co", "Co", "Co", "Co", "Co", "Co", "Co", "Co", "Co", "Co", "Co", "Co", "Co", "Co", "Co", "Co", "Co", "Co", "Co", "Co", "Co", "Co", "Co", "Co", "Co", "Co", "Co", "Co", "Co", "Co", "Co", "Co", "Co", "Co", "Co", "Co", "Co", "Co", "Co", "Co", "Co", "Co", "Co", "Co", "Co", "Co", "Co", "Co", "Co", "Co", "Co", "Co", "Co", "Co", "Co", "Co", "Co", "Co", "Co", "Co", "Co", "Co", "Co", "Co"], "cell": [[7.453895, -2.484632, 0.0], [2.484632, 7.453895, 0.0], [0.041411, -0.082821, 18.012229]], "positions": [[7.574829, 2.418711, 14.557733], [2.432145, 2.408647, 14.555177], [2.541164, 4.8124, 14.54188], [4.997622, 2.438359, 14.390403], [7.501468, 0.018266, 14.568661], [8.760157, 3.667073, 16.238679], [3.775393, 3.638, 16.252567], [6.242209, 1.196888, 16.241998], [1.262055, 1.164891, 16.256473], [1.288668, 3.663792, 16.35432], [2.48478, 7.466717, 0.010639], [7.432556, 0.006865, 0.010212], [7.447611, 2.520779, 0.010316], [2.496038, 2.474037, 0.010935], [2.510206, 4.99364, 0.011153], [1.222444, 1.245851, 1.785334], [1.245297, 3.739597, 1.678866], [8.720533, 3.748169, 1.787261], [3.738557, 3.717602, 1.785328], [6.205424, 1.27712, 1.787202], [2.399749, 2.491655, 3.476951], [2.492056, 4.89271, 3.477289], [2.486952, 7.46588, 3.64385], [7.45224, 0.099365, 3.477366], [7.544876, 2.500732, 3.477572], [2.786984, 5.782823, 12.481741], [7.147217, -0.809918, 12.484297], [6.650999, 2.804309, 12.497594], [8.710272, 1.224636, 12.649071], [3.307243, 2.195138, 12.470813], [6.981502, 1.012804, 10.800795], [1.482753, 2.0117, 10.786907], [8.463848, 2.965188, 10.797476], [2.965526, 3.969527, 10.783001], [7.465246, -2.477787, 10.685154], [8.699212, 1.249433, 9.016606], [3.215365, 2.22967, 9.017033], [2.750897, 5.702629, 9.016929], [7.196454, -0.715217, 9.016311], [6.736006, 2.75362, 9.016092], [2.965117, 3.972084, 7.241911], [4.973826, 2.494118, 7.348379], [6.981194, 1.015268, 7.239984], [1.482923, 2.017292, 7.241917], [8.464552, 2.970443, 7.240043], [7.152775, -0.802818, 5.550295], [6.644372, 2.799658, 5.549956], [8.699845, 1.251672, 5.383395], [3.301175, 2.189917, 5.549879], [2.793218, 5.792469, 5.549673], [2.605566, -0.06592, 14.557733], [7.401409, 4.893279, 14.555177], [5.025795, -0.156864, 14.54188], [2.51299, 7.407622, 14.390403], [5.016837, 4.987529, 14.568661], [3.790894, 1.182442, 16.238679], [6.260024, -1.331263, 16.252567], [3.757577, 6.166151, 16.241998], [6.231318, 3.649522, 16.256473], [6.257931, 6.148423, 16.35432], [4.969412, 2.497453, 0.010639], [4.947925, 4.976129, 0.010212], [2.478348, 0.036147, 0.010316], [7.465301, 4.958669, 0.010935], [4.994838, 0.024376, 0.011153], [6.191707, 3.730483, 1.785334], [6.21456, 6.224229, 1.678866], [3.751269, 1.263538, 1.787261], [6.223189, -1.251661, 1.785328], [3.720792, 6.246383, 1.787202], [7.369012, 4.976286, 3.476951], [4.976688, -0.076554, 3.477289], [4.971583, 2.496616, 3.64385], [4.967609, 5.068629, 3.477366], [2.575613, 0.016101, 3.477572], [5.271616, 0.813559, 12.481741], [4.662586, 4.159346, 12.484297], [1.681735, 0.319677, 12.497594], [3.741009, -1.259995, 12.649071], [8.276506, 4.679769, 12.470813], [4.49687, 5.982068, 10.800795], [6.452016, 4.496331, 10.786907], [3.494584, 0.480557, 10.797476], [5.450158, -0.999736, 10.783001], [4.980614, 2.491477, 10.685154], [3.729948, -1.235199, 9.016606], [8.184628, 4.714302, 9.017033], [5.235528, 0.733366, 9.016929], [4.711823, 4.254047, 9.016311], [1.766742, 0.268989, 9.016092], [5.449749, -0.99718, 7.241911], [7.458458, -2.475146, 7.348379], [4.496562, 5.984532, 7.239984], [6.452186, 4.501924, 7.241917], [3.495288, 0.485811, 7.240043], [4.668143, 4.166445, 5.550295], [1.675108, 0.315026, 5.549956], [3.730581, -1.232959, 5.383395], [8.270438, 4.674549, 5.549879], [5.27785, 0.823206, 5.549673]]}}, {"cell": "Σ5(100) twist boundary with one Y", "site": "in place of one Co, with the grains slid, 12 neighbours at 2.71–2.87 Å and the next at 3.22, -0.2 µB", "energy_from_the_grain_eV": -1.816, "dft_version": "0.2.0", "k_mesh": [4, 4, 2], "energy_eV": -511873.75399891095, "stress_GPa": [[0.0062, -0.0043, 0.0422], [-0.0043, 0.0227, -0.0912], [0.0422, -0.0912, -2.4432]], "total_site_moment_bohr_magnetons": 192.32, "start_made_by": "relaxation in the learned potential PET-OMat", "start_angstrom": {"symbols": ["Co", "Co", "Co", "Co", "Co", "Co", "Co", "Co", "Co", "Co", "Co", "Co", "Co", "Co", "Co", "Co", "Co", "Co", "Co", "Co", "Co", "Co", "Co", "Co", "Co", "Co", "Co", "Co", "Co", "Co", "Co", "Co", "Co", "Co", "Co", "Co", "Co", "Co", "Co", "Co", "Co", "Co", "Co", "Co", "Co", "Co", "Y", "Co", "Co", "Co", "Co", "Co", "Co", "Co", "Co", "Co", "Co", "Co", "Co", "Co", "Co", "Co", "Co", "Co", "Co", "Co", "Co", "Co", "Co", "Co", "Co", "Co", "Co", "Co", "Co", "Co", "Co", "Co", "Co", "Co", "Co", "Co", "Co", "Co", "Co", "Co", "Co", "Co", "Co", "Co", "Co", "Co", "Co", "Co", "Co", "Co", "Co", "Co", "Co", "Co"], "cell": [[7.453895, -2.484632, 0.0], [2.484632, 7.453895, 0.0], [0.041411, -0.082821, 18.012229]], "positions": [[7.693198, 1.924373, 14.561378], [2.764123, 1.848259, 14.54967], [2.768828, 4.398202, 14.401019], [5.275432, 1.99587, 14.578808], [7.798622, -0.543664, 14.568925], [8.993134, 3.141979, 16.244893], [4.010817, 3.185595, 16.240396], [6.483086, 0.673602, 16.248999], [1.54075, 0.68641, 16.339405], [1.553803, 3.179192, 16.234701], [2.721071, 6.967815, -0.029116], [7.692605, -0.461429, -0.026266], [7.714819, 2.00361, 0.001035], [2.749331, 2.005341, -0.024848], [2.743318, 4.484312, -0.019223], [1.49486, 0.761192, 1.655007], [1.508264, 3.227116, 1.725446], [8.978602, 3.224117, 1.738988], [3.951014, 3.266122, 1.739279], [6.443687, 0.73275, 1.739033], [2.670312, 1.967605, 3.465302], [2.742583, 4.46466, 3.560416], [2.783059, 7.001569, 3.46302], [7.729586, -0.504627, 3.467415], [7.752439, 1.937312, 3.376247], [2.45293, 6.181177, 12.512216], [6.893237, -0.197545, 12.530504], [6.451966, 3.239365, 12.660437], [8.512539, 1.719181, 12.486424], [3.039835, 2.77494, 12.510524], [6.70151, 1.522688, 10.817712], [1.255287, 2.466083, 10.848549], [8.1802, 3.480858, 10.813359], [2.745696, 4.48366, 10.745377], [7.234625, -1.964091, 10.852844], [8.462867, 1.732555, 9.075375], [2.979396, 2.705946, 9.078206], [2.501643, 6.257029, 9.080043], [6.987247, -0.240234, 9.07726], [6.464561, 3.250656, 9.034788], [2.736658, 4.485955, 7.372973], [4.665057, 2.976327, 7.420206], [6.733041, 1.446186, 7.419721], [1.316004, 2.46764, 7.277138], [8.263078, 3.511398, 7.419557], [6.912117, 0.0171, 5.53162], [6.448413, 3.261432, 5.368146], [8.72875, 1.524781, 5.462085], [3.267823, 2.758715, 5.530715], [2.237848, 6.209961, 5.528787], [2.728757, -0.560349, 14.567964], [7.733719, 4.327641, 14.542545], [5.253538, -0.571789, 14.40083], [2.790692, 6.95992, 14.586221], [5.32011, 4.425454, 14.561462], [4.035216, 0.660939, 16.242635], [6.484385, -1.787044, 16.238321], [4.00233, 5.63123, 16.246671], [6.509603, 3.170905, 16.348641], [6.526562, 5.652962, 16.236809], [5.214367, 2.001814, -0.000249], [5.211222, 4.498939, 0.002326], [2.74917, -0.490174, -0.027702], [7.709608, 4.486576, 0.00358], [5.228024, -0.485123, -0.019029], [6.464389, 3.24618, 1.757882], [6.484752, 5.758121, 1.739824], [3.962536, 0.746199, 1.725243], [6.48212, -1.710618, 1.725416], [3.966319, 5.748057, 1.725526], [7.757029, 4.50305, 3.376039], [5.227208, -0.506605, 3.560167], [5.149714, 1.979257, 3.372457], [5.19284, 4.581068, 3.376973], [2.731461, -0.430792, 3.467374], [4.946817, 1.213432, 12.504935], [4.410897, 4.761947, 12.523768], [1.483113, 0.754676, 12.68041], [3.545783, -0.775412, 12.492985], [7.997961, 5.256331, 12.503555], [4.214289, 6.495618, 10.845504], [6.221511, 4.954637, 10.819921], [3.206823, 0.993697, 10.841255], [5.23012, -0.485715, 10.745043], [4.746348, 3.002653, 10.824618], [3.450578, -0.728982, 9.080913], [7.971834, 5.232973, 9.071696], [4.963002, 1.24526, 9.073907], [4.45912, 4.752844, 9.069887], [1.495176, 0.765914, 9.068945], [5.221841, -0.482523, 7.374905], [7.238506, -1.904241, 7.275942], [4.15594, 6.505022, 7.276356], [6.196375, 5.042923, 7.419284], [3.204608, 0.936984, 7.276017], [4.180029, 4.946993, 5.46017], [1.480551, 0.779285, 5.381779], [3.509463, -0.996967, 5.536858], [8.190389, 5.490047, 5.461253], [4.767796, 0.993475, 5.458687]]}, "relaxed_by_dft_angstrom": {"symbols": ["Co", "Co", "Co", "Co", "Co", "Co", "Co", "Co", "Co", "Co", "Co", "Co", "Co", "Co", "Co", "Co", "Co", "Co", "Co", "Co", "Co", "Co", "Co", "Co", "Co", "Co", "Co", "Co", "Co", "Co", "Co", "Co", "Co", "Co", "Co", "Co", "Co", "Co", "Co", "Co", "Co", "Co", "Co", "Co", "Co", "Co", "Y", "Co", "Co", "Co", "Co", "Co", "Co", "Co", "Co", "Co", "Co", "Co", "Co", "Co", "Co", "Co", "Co", "Co", "Co", "Co", "Co", "Co", "Co", "Co", "Co", "Co", "Co", "Co", "Co", "Co", "Co", "Co", "Co", "Co", "Co", "Co", "Co", "Co", "Co", "Co", "Co", "Co", "Co", "Co", "Co", "Co", "Co", "Co", "Co", "Co", "Co", "Co", "Co", "Co"], "cell": [[7.453895, -2.484632, 0.0], [2.484632, 7.453895, 0.0], [0.041411, -0.082821, 18.012229]], "positions": [[7.654797, 1.921911, 14.56308], [2.790994, 1.843633, 14.554126], [2.763304, 4.425487, 14.397508], [5.267151, 2.010412, 14.576302], [7.819892, -0.553675, 14.57136], [8.98984, 3.148175, 16.241794], [4.010423, 3.191512, 16.23443], [6.479801, 0.67944, 16.245619], [1.537616, 0.689567, 16.329283], [1.552356, 3.184336, 16.231233], [2.717682, 6.975558, -0.034277], [7.699762, -0.458571, -0.033394], [7.701429, 1.996251, -0.003592], [2.753013, 2.016064, -0.031858], [2.73329, 4.493634, -0.0232], [1.49281, 0.765731, 1.652827], [1.50088, 3.227166, 1.710873], [8.978529, 3.226204, 1.72411], [3.946406, 3.276668, 1.725696], [6.435763, 0.735455, 1.725108], [2.685089, 1.986272, 3.456474], [2.736915, 4.491877, 3.537878], [2.782137, 6.99885, 3.457987], [7.726437, -0.523122, 3.456595], [7.724116, 1.922989, 3.367122], [2.423507, 6.149115, 12.514205], [6.902993, -0.174803, 12.52523], [6.471945, 3.216824, 12.673785], [8.524382, 1.69575, 12.494818], [3.040958, 2.801316, 12.50754], [6.702426, 1.517112, 10.820287], [1.260886, 2.462133, 10.847594], [8.182419, 3.472733, 10.816123], [2.745719, 4.479779, 10.745295], [7.237253, -1.968003, 10.851497], [8.465109, 1.724224, 9.091019], [2.986063, 2.709132, 9.097494], [2.49275, 6.251891, 9.096633], [6.997788, -0.244205, 9.095778], [6.465043, 3.23605, 9.061785], [2.737686, 4.480126, 7.382825], [4.675009, 2.96597, 7.423507], [6.738851, 1.446246, 7.423036], [1.308735, 2.46797, 7.295875], [8.257599, 3.509955, 7.423979], [6.952137, 0.047543, 5.550467], [6.468061, 3.239724, 5.377917], [8.767048, 1.521054, 5.448943], [3.282838, 2.753113, 5.544897], [2.196723, 6.207892, 5.543933], [2.685799, -0.567463, 14.5662], [7.755867, 4.32719, 14.55048], [5.247203, -0.544052, 14.397234], [2.777577, 6.978354, 14.580731], [5.337248, 4.410968, 14.567082], [4.031377, 0.666403, 16.240793], [6.484267, -1.780289, 16.234329], [3.99811, 5.637523, 16.245089], [6.506277, 3.174316, 16.341182], [6.524194, 5.65864, 16.231345], [5.206868, 2.013645, -0.004508], [5.222926, 4.505477, -0.003719], [2.740155, -0.493768, -0.033085], [7.717005, 4.492958, -0.002528], [5.217658, -0.475532, -0.023103], [6.461259, 3.249673, 1.749307], [6.487407, 5.766841, 1.725804], [3.953955, 0.757832, 1.711566], [6.486375, -1.709879, 1.712363], [3.968981, 5.759325, 1.71163], [7.789257, 4.509346, 3.368093], [5.222275, -0.478168, 3.539719], [5.13112, 1.989246, 3.37216], [5.204423, 4.577202, 3.370183], [2.715064, -0.429632, 3.457918], [4.911631, 1.179572, 12.509555], [4.418067, 4.790721, 12.521296], [1.502107, 0.732675, 12.683504], [3.555137, -0.792973, 12.49893], [8.005902, 5.28605, 12.503424], [4.215208, 6.489632, 10.841395], [6.227451, 4.950266, 10.827087], [3.209274, 0.985484, 10.836499], [5.230336, -0.489568, 10.745206], [4.749361, 2.998931, 10.830872], [3.453238, -0.737666, 9.09794], [7.977987, 5.234816, 9.090222], [4.953638, 1.241066, 9.089351], [4.470655, 4.748548, 9.087296], [1.496122, 0.751063, 9.062868], [5.223102, -0.48905, 7.385854], [7.235587, -1.921123, 7.29388], [4.17026, 6.493665, 7.293447], [6.194814, 5.029756, 7.421939], [3.210875, 0.941778, 7.294289], [4.165993, 4.950616, 5.454826], [1.492986, 0.760414, 5.361188], [3.494506, -1.025099, 5.545013], [8.175131, 5.538928, 5.454369], [4.757836, 0.940614, 5.456952]]}}, {"cell": "Σ5(100) twist boundary with one Y", "site": "in place of one Co, with the grains slid, 13 neighbours at 2.61–3.07 Å and the next at 3.32, -0.2 µB", "energy_from_the_grain_eV": -1.546, "dft_version": "0.2.0", "k_mesh": [4, 4, 2], "energy_eV": -511873.52224109706, "stress_GPa": [[-0.8852, 0.1331, 0.2049], [0.1331, -0.5053, -0.1151], [0.2049, -0.1151, -1.9542]], "total_site_moment_bohr_magnetons": 191.88, "start_made_by": "relaxation in the learned potential PET-OMat", "start_angstrom": {"symbols": ["Co", "Co", "Co", "Co", "Co", "Co", "Co", "Co", "Co", "Co", "Co", "Co", "Co", "Co", "Co", "Co", "Co", "Co", "Co", "Co", "Co", "Co", "Co", "Co", "Co", "Co", "Co", "Co", "Co", "Co", "Co", "Co", "Co", "Co", "Co", "Co", "Co", "Co", "Co", "Co", "Co", "Co", "Co", "Co", "Co", "Co", "Co", "Co", "Co", "Co", "Co", "Co", "Co", "Co", "Co", "Co", "Co", "Co", "Co", "Co", "Co", "Co", "Co", "Co", "Co", "Co", "Co", "Y", "Co", "Co", "Co", "Co", "Co", "Co", "Co", "Co", "Co", "Co", "Co", "Co", "Co", "Co", "Co", "Co", "Co", "Co", "Co", "Co", "Co", "Co", "Co", "Co", "Co", "Co", "Co", "Co", "Co", "Co", "Co", "Co"], "cell": [[7.453895, -2.484632, 0.0], [2.484632, 7.453895, 0.0], [0.041411, -0.082821, 18.012229]], "positions": [[7.116236, 1.992437, 14.455253], [2.023108, 2.090314, 14.371591], [2.144824, 4.575091, 14.547847], [4.602655, 2.06476, 14.525475], [6.977829, -0.414614, 14.538461], [8.291183, 3.31847, 16.15912], [3.325207, 3.292941, 16.225804], [5.812776, 0.833416, 16.280358], [0.876775, 0.823092, 16.194923], [0.871757, 3.28895, 16.212379], [2.04627, 7.09831, -0.059646], [6.993925, -0.334819, -0.100224], [7.054667, 2.141093, -0.090061], [2.068995, 2.149253, -0.066759], [2.083504, 4.660227, -0.065478], [0.671647, 0.964993, 1.586993], [0.907157, 3.357229, 1.628261], [8.24844, 3.3404, 1.646707], [3.330893, 3.619545, 1.71068], [5.918111, 0.877246, 1.67684], [1.730751, 2.654069, 3.786241], [3.418092, 4.364257, 3.869821], [1.599927, 5.92258, 3.827969], [6.939873, -0.309676, 3.40081], [7.328178, 1.935374, 3.52034], [3.203125, 6.006493, 12.613986], [7.681809, -0.425241, 12.431396], [7.134595, 3.120268, 12.452636], [9.072317, 1.530789, 12.45562], [3.641646, 2.628392, 12.529533], [7.359576, 1.328398, 10.754497], [1.94058, 2.340655, 10.696462], [8.893489, 3.337968, 10.809503], [3.398346, 4.32698, 10.76452], [7.883864, -2.166946, 10.791837], [9.111796, 1.608593, 9.015563], [3.673721, 2.570176, 9.027108], [3.149216, 6.059493, 9.02209], [7.62105, -0.398618, 9.027512], [7.135275, 3.069201, 9.029703], [3.400266, 4.303481, 7.283224], [5.386784, 2.779593, 7.245024], [7.361823, 1.348061, 7.263481], [1.923088, 2.342454, 7.317132], [8.863416, 3.383057, 7.262493], [7.683233, -0.384671, 5.594142], [7.110428, 3.122635, 5.557953], [9.106934, 1.670453, 5.550935], [3.600901, 2.547086, 5.523763], [3.205517, 6.10141, 5.629191], [2.157308, -0.477032, 14.454264], [6.989837, 4.585956, 14.366102], [4.613673, -0.394157, 14.552376], [2.135644, 7.047189, 14.520276], [4.504295, 4.563529, 14.526806], [3.319326, 0.825772, 16.213543], [5.785009, -1.683367, 16.240115], [3.367528, 5.825314, 16.272932], [5.834828, 3.304646, 16.185677], [5.826764, 5.784246, 16.220054], [4.54025, 2.154682, -0.054037], [4.53805, 4.645595, -0.06623], [2.05862, -0.332318, -0.012084], [7.0173, 4.588844, -0.073918], [4.531882, -0.372345, 0.001773], [5.797864, 3.288448, 1.650287], [5.765981, 5.692595, 1.717009], [3.266618, 1.012684, 2.377541], [5.736753, -1.675681, 1.697593], [3.319252, 6.031047, 1.869318], [6.83329, 4.46541, 3.585048], [4.792944, -0.719157, 3.610877], [5.15784, 2.753981, 3.827733], [4.938134, 6.190287, 3.884625], [0.675786, 0.245225, 3.808107], [5.679413, 1.034035, 12.616097], [5.19521, 4.542524, 12.417639], [2.16829, 0.636399, 12.444358], [4.100583, -0.958338, 12.452637], [8.610475, 5.109796, 12.528119], [4.874876, 6.294011, 10.741809], [6.9101, 4.816201, 10.690701], [3.925181, 0.848943, 10.805901], [5.887244, -0.64325, 10.77377], [5.396369, 2.79455, 10.794998], [4.156535, -0.886097, 9.024894], [8.644264, 5.066332, 9.020874], [5.647058, 1.082801, 9.015208], [5.137013, 4.544226, 9.020794], [2.170538, 0.601608, 9.025333], [5.903542, -0.647491, 7.285548], [7.89071, -2.108695, 7.250561], [4.872859, 6.303691, 7.336201], [6.895859, 4.79402, 7.312485], [3.920914, 0.847763, 7.265985], [5.122007, 4.506097, 5.561096], [2.219528, 0.637351, 5.474009], [4.084166, -0.963983, 5.698788], [8.630882, 5.182076, 5.359734], [5.659644, 0.984899, 5.354738]]}, "relaxed_by_dft_angstrom": {"symbols": ["Co", "Co", "Co", "Co", "Co", "Co", "Co", "Co", "Co", "Co", "Co", "Co", "Co", "Co", "Co", "Co", "Co", "Co", "Co", "Co", "Co", "Co", "Co", "Co", "Co", "Co", "Co", "Co", "Co", "Co", "Co", "Co", "Co", "Co", "Co", "Co", "Co", "Co", "Co", "Co", "Co", "Co", "Co", "Co", "Co", "Co", "Co", "Co", "Co", "Co", "Co", "Co", "Co", "Co", "Co", "Co", "Co", "Co", "Co", "Co", "Co", "Co", "Co", "Co", "Co", "Co", "Co", "Y", "Co", "Co", "Co", "Co", "Co", "Co", "Co", "Co", "Co", "Co", "Co", "Co", "Co", "Co", "Co", "Co", "Co", "Co", "Co", "Co", "Co", "Co", "Co", "Co", "Co", "Co", "Co", "Co", "Co", "Co", "Co", "Co"], "cell": [[7.453895, -2.484632, 0.0], [2.484632, 7.453895, 0.0], [0.041411, -0.082821, 18.012229]], "positions": [[7.093883, 1.984678, 14.4623], [2.040929, 2.125659, 14.373736], [2.134415, 4.63881, 14.543652], [4.607459, 2.076214, 14.530022], [6.958936, -0.428389, 14.533688], [8.294194, 3.342481, 16.162628], [3.323629, 3.315947, 16.23501], [5.810541, 0.84693, 16.290243], [0.864494, 0.837479, 16.192564], [0.865851, 3.306717, 16.211681], [2.03215, 7.12384, -0.061095], [7.007508, -0.328151, -0.121406], [7.06083, 2.156066, -0.108578], [2.057749, 2.176151, -0.08642], [2.069885, 4.687603, -0.073453], [0.627849, 1.017206, 1.617508], [0.940178, 3.385118, 1.640573], [8.23511, 3.377325, 1.673818], [3.35476, 3.643002, 1.705089], [5.921643, 0.890665, 1.660361], [1.763728, 2.670396, 3.775449], [3.412089, 4.375333, 3.853222], [1.610603, 5.900698, 3.8359], [6.940736, -0.323365, 3.409031], [7.306739, 1.944753, 3.48084], [3.202753, 5.980456, 12.608248], [7.72257, -0.441308, 12.434004], [7.162463, 3.101936, 12.447879], [9.051391, 1.515039, 12.462486], [3.619036, 2.646304, 12.517185], [7.368926, 1.310836, 10.751642], [1.942673, 2.326738, 10.694677], [8.893974, 3.3244, 10.806912], [3.400606, 4.314957, 10.763899], [7.893222, -2.17796, 10.790474], [9.112423, 1.594189, 9.01882], [3.678357, 2.564601, 9.031939], [3.149195, 6.046479, 9.034777], [7.634544, -0.4186, 9.02919], [7.13995, 3.043434, 9.035862], [3.406218, 4.296625, 7.285289], [5.385782, 2.771722, 7.250484], [7.366198, 1.330135, 7.262576], [1.931829, 2.327227, 7.314933], [8.871563, 3.36678, 7.270288], [7.732238, -0.401725, 5.590368], [7.129776, 3.09538, 5.55334], [9.104112, 1.663976, 5.584788], [3.582072, 2.564504, 5.542674], [3.197278, 6.074047, 5.648997], [2.129379, -0.484313, 14.46648], [7.007181, 4.618762, 14.360982], [4.597014, -0.330712, 14.549739], [2.142822, 7.05939, 14.516113], [4.48686, 4.54767, 14.528344], [3.312888, 0.843652, 16.221209], [5.782362, -1.662681, 16.237564], [3.355213, 5.838998, 16.285369], [5.833411, 3.320776, 16.175801], [5.815605, 5.801975, 16.224156], [4.551365, 2.175758, -0.063492], [4.542948, 4.655396, -0.08623], [2.030911, -0.320784, -0.017017], [7.008133, 4.620849, -0.101109], [4.518765, -0.348595, -0.016231], [5.813636, 3.288143, 1.663847], [5.747157, 5.675198, 1.721211], [3.238657, 0.997965, 2.332105], [5.700063, -1.646728, 1.697797], [3.294823, 6.050987, 1.879607], [6.865823, 4.50918, 3.593434], [4.790568, -0.653548, 3.630236], [5.138925, 2.744592, 3.788265], [4.936584, 6.144054, 3.870589], [0.651889, 0.225968, 3.801237], [5.679732, 1.006762, 12.616707], [5.231008, 4.52961, 12.419667], [2.198426, 0.618211, 12.444823], [4.07871, -0.978516, 12.463802], [8.59088, 5.124142, 12.509386], [4.885252, 6.279908, 10.739744], [6.911456, 4.801975, 10.687927], [3.927195, 0.83682, 10.808572], [5.888362, -0.654116, 10.775312], [5.404222, 2.782574, 10.794568], [4.159848, -0.897623, 9.026457], [8.649087, 5.066789, 9.029139], [5.641416, 1.065806, 9.018362], [5.152937, 4.524288, 9.028816], [2.183239, 0.58056, 9.030024], [5.908412, -0.6629, 7.271261], [7.902283, -2.12658, 7.25976], [4.878977, 6.284931, 7.336094], [6.898354, 4.771923, 7.322588], [3.920204, 0.824263, 7.255945], [5.144204, 4.49965, 5.573804], [2.246554, 0.596092, 5.472547], [4.080045, -1.019963, 5.698712], [8.623418, 5.168802, 5.395879], [5.641377, 0.967262, 5.373079]]}}, {"cell": "Σ5(100) twist boundary with one Y", "site": "in place of one Co, 0.9 Å from site 6, with like sites only 2.45 Å apart, 8 neighbours at 2.68–2.88 Å and the next at 3.04, -0.2 µB", "energy_from_the_grain_eV": -1.265, "dft_version": "0.2.0", "k_mesh": [4, 4, 2], "energy_eV": -511873.2350530426, "stress_GPa": [[-1.6115, 0.272, -1.2466], [0.272, -0.6366, 0.0499], [-1.2466, 0.0499, -2.0401]], "total_site_moment_bohr_magnetons": 191.78, "start_made_by": "relaxation in the learned potential PET-OMat", "start_angstrom": {"symbols": ["Co", "Co", "Co", "Co", "Co", "Co", "Co", "Co", "Co", "Co", "Co", "Co", "Co", "Co", "Co", "Co", "Co", "Co", "Co", "Co", "Co", "Co", "Co", "Co", "Co", "Co", "Co", "Co", "Co", "Co", "Co", "Co", "Co", "Co", "Co", "Co", "Co", "Co", "Co", "Co", "Co", "Co", "Co", "Co", "Co", "Co", "Co", "Co", "Co", "Co", "Co", "Co", "Co", "Co", "Co", "Co", "Co", "Y", "Co", "Co", "Co", "Co", "Co", "Co", "Co", "Co", "Co", "Co", "Co", "Co", "Co", "Co", "Co", "Co", "Co", "Co", "Co", "Co", "Co", "Co", "Co", "Co", "Co", "Co", "Co", "Co", "Co", "Co", "Co", "Co", "Co", "Co", "Co", "Co", "Co", "Co", "Co", "Co", "Co", "Co"], "cell": [[7.453895, -2.484632, 0.0], [2.484632, 7.453895, 0.0], [0.041411, -0.082821, 18.012229]], "positions": [[8.113457, 3.070556, 14.223381], [2.491262, 2.206219, 14.799993], [2.671083, 4.348833, 14.248756], [6.499485, 1.426881, 14.190624], [7.774641, -0.362636, 14.662053], [8.883285, 3.579714, 16.343872], [3.892189, 3.43603, 16.416271], [6.413278, 0.914248, 16.420999], [1.460937, 1.136947, 16.578023], [1.380557, 3.688151, 16.29515], [2.694522, 7.26032, 0.100321], [7.620335, -0.09424, 0.161888], [7.615309, 2.353284, 0.090522], [2.686452, 2.351607, 0.112226], [2.680758, 4.864094, 0.027617], [1.415998, 1.047454, 1.783209], [1.455859, 3.6211, 1.780643], [8.905028, 3.557261, 1.875307], [3.922857, 3.584515, 1.810935], [6.364988, 1.102324, 1.897041], [2.573826, 2.293482, 3.469315], [2.722686, 4.711167, 3.629223], [2.60868, 7.330665, 3.638281], [7.68427, -0.113913, 3.499438], [7.661953, 2.342105, 3.5306], [2.543468, 5.94699, 12.494678], [6.939931, -0.56841, 12.479646], [6.459477, 3.015222, 12.409595], [8.451428, 1.361611, 12.580664], [3.074683, 2.462831, 12.516771], [6.785263, 1.208421, 10.748524], [1.301051, 2.176594, 10.803793], [8.269672, 3.176858, 10.77622], [2.772288, 4.184829, 10.779054], [7.278232, -2.260394, 10.764738], [8.5111, 1.454341, 9.029569], [3.029642, 2.439065, 9.022318], [2.555766, 5.936693, 9.019336], [7.021027, -0.513189, 9.016907], [6.534197, 2.958895, 9.022114], [2.772884, 4.197867, 7.31145], [4.814814, 2.719957, 7.335], [6.787322, 1.234885, 7.232774], [1.306209, 2.215039, 7.275118], [8.260364, 3.182132, 7.252912], [6.950557, -0.563533, 5.579761], [6.508614, 3.066777, 5.480085], [8.557164, 1.387774, 5.458398], [3.139866, 2.46956, 5.616027], [2.563352, 5.970292, 5.587814], [3.571016, 0.483203, 14.036638], [6.372331, 4.71077, 14.219357], [5.39222, -0.81634, 14.371556], [2.066669, 7.427597, 14.284455], [4.74497, 2.926953, 14.292028], [3.982217, 0.931694, 16.309629], [6.545734, -1.494183, 16.451449], [4.232594, 6.153892, 15.377039], [6.39909, 3.398161, 16.237673], [6.692438, 5.888723, 16.350678], [5.149837, 2.306529, 0.064013], [5.158281, 4.814935, 0.008029], [2.722331, -0.179859, 0.038531], [7.639695, 4.765721, 0.118402], [5.177427, -0.168872, 0.131983], [6.348902, 3.553433, 1.788477], [6.398349, 6.056727, 1.786087], [3.923562, 1.073, 1.843176], [6.403363, -1.418174, 1.827514], [3.908126, 6.044275, 1.854305], [7.544727, 4.767895, 3.48666], [5.190716, -0.26182, 3.626159], [5.064717, 2.375506, 3.647653], [5.194292, 4.86195, 3.52049], [2.697302, -0.146334, 3.520877], [5.075676, 1.003573, 12.405115], [4.49222, 4.482289, 12.569328], [1.485168, 0.531449, 12.73887], [3.556098, -1.11404, 12.44737], [8.008162, 4.903834, 12.473409], [4.258938, 6.209126, 10.803954], [6.254379, 4.684771, 10.701082], [3.253311, 0.710823, 10.805334], [5.269651, -0.787473, 10.728107], [4.748243, 2.733848, 10.74488], [3.51767, -1.010467, 9.025035], [8.022629, 4.92071, 9.014003], [5.026778, 0.970341, 9.033544], [4.503454, 4.472395, 9.015763], [1.563831, 0.479633, 9.033536], [5.262839, -0.766473, 7.325282], [7.306994, -2.248418, 7.322964], [4.300176, 6.212014, 7.227455], [6.273099, 4.704232, 7.288813], [3.292145, 0.704764, 7.248627], [4.469488, 4.408056, 5.59747], [1.545592, 0.582491, 5.4717], [3.588196, -1.089713, 5.467045], [8.101502, 4.955397, 5.63049], [5.055271, 1.000094, 5.58938]]}, "relaxed_by_dft_angstrom": {"symbols": ["Co", "Co", "Co", "Co", "Co", "Co", "Co", "Co", "Co", "Co", "Co", "Co", "Co", "Co", "Co", "Co", "Co", "Co", "Co", "Co", "Co", "Co", "Co", "Co", "Co", "Co", "Co", "Co", "Co", "Co", "Co", "Co", "Co", "Co", "Co", "Co", "Co", "Co", "Co", "Co", "Co", "Co", "Co", "Co", "Co", "Co", "Co", "Co", "Co", "Co", "Co", "Co", "Co", "Co", "Co", "Co", "Co", "Y", "Co", "Co", "Co", "Co", "Co", "Co", "Co", "Co", "Co", "Co", "Co", "Co", "Co", "Co", "Co", "Co", "Co", "Co", "Co", "Co", "Co", "Co", "Co", "Co", "Co", "Co", "Co", "Co", "Co", "Co", "Co", "Co", "Co", "Co", "Co", "Co", "Co", "Co", "Co", "Co", "Co", "Co"], "cell": [[7.453895, -2.484632, 0.0], [2.484632, 7.453895, 0.0], [0.041411, -0.082821, 18.012229]], "positions": [[8.103, 3.129563, 14.222022], [2.624751, 2.096572, 14.797305], [2.56991, 4.258711, 14.193034], [6.475554, 1.469863, 14.200591], [7.887966, -0.26464, 14.639], [8.826967, 3.595047, 16.340495], [3.877071, 3.381118, 16.435276], [6.461728, 0.917031, 16.409603], [1.492641, 1.117049, 16.543532], [1.453954, 3.671907, 16.332285], [2.689511, 7.282185, 0.113708], [7.660877, -0.090557, 0.163992], [7.626365, 2.366832, 0.095908], [2.695405, 2.34317, 0.152467], [2.687701, 4.863429, 0.063114], [1.427047, 1.066094, 1.781826], [1.457421, 3.636762, 1.771578], [8.90241, 3.580472, 1.85833], [3.934937, 3.596044, 1.80652], [6.387567, 1.123262, 1.901979], [2.594561, 2.312404, 3.470293], [2.715625, 4.734989, 3.614144], [2.60289, 7.354551, 3.638811], [7.708626, -0.103789, 3.50632], [7.652518, 2.366259, 3.533903], [2.506766, 5.927135, 12.496016], [6.961055, -0.549119, 12.461507], [6.456582, 3.025272, 12.397337], [8.392752, 1.410124, 12.508876], [3.045816, 2.454954, 12.517331], [6.73117, 1.211382, 10.757181], [1.28376, 2.181282, 10.797951], [8.247671, 3.185415, 10.763053], [2.75452, 4.186845, 10.777943], [7.275872, -2.271214, 10.767515], [8.491861, 1.44132, 9.025785], [3.016949, 2.438897, 9.017975], [2.535862, 5.924925, 9.009396], [7.012587, -0.518454, 9.015094], [6.515472, 2.940888, 9.010006], [2.763983, 4.182429, 7.315261], [4.799186, 2.705843, 7.336774], [6.779218, 1.219063, 7.225459], [1.294157, 2.203428, 7.275069], [8.253636, 3.169274, 7.263729], [6.940188, -0.570856, 5.573144], [6.51084, 3.034718, 5.50064], [8.569307, 1.375002, 5.462292], [3.12804, 2.457811, 5.61776], [2.538512, 5.948769, 5.590984], [3.513816, 0.221471, 14.169073], [6.410754, 4.812595, 14.216002], [5.50515, -0.748007, 14.397547], [2.112861, 7.481705, 14.265102], [4.761165, 2.991207, 14.303343], [4.027143, 0.950753, 16.372278], [6.613307, -1.489229, 16.413496], [4.12968, 6.009589, 15.493384], [6.365299, 3.422172, 16.206865], [6.731286, 5.960116, 16.309224], [5.176389, 2.320512, 0.094495], [5.177866, 4.814645, 0.017101], [2.723325, -0.164852, 0.06713], [7.647762, 4.80053, 0.113986], [5.205843, -0.158611, 0.145075], [6.369544, 3.577716, 1.785388], [6.405124, 6.071298, 1.769706], [3.947664, 1.086775, 1.848614], [6.41141, -1.403148, 1.824006], [3.913018, 6.061934, 1.855406], [7.560993, 4.793251, 3.490426], [5.196983, -0.241023, 3.617398], [5.070087, 2.403504, 3.651419], [5.210049, 4.87629, 3.517277], [2.692187, -0.130799, 3.517704], [4.99935, 0.976535, 12.454314], [4.477354, 4.492767, 12.537006], [1.518411, 0.501179, 12.718652], [3.533817, -1.116847, 12.385535], [8.003929, 4.930222, 12.440268], [4.242294, 6.199807, 10.788692], [6.239837, 4.675983, 10.693713], [3.242615, 0.712254, 10.785294], [5.265473, -0.782888, 10.726644], [4.7293, 2.720156, 10.751301], [3.50801, -1.023356, 9.015573], [8.013257, 4.924468, 9.011405], [5.004355, 0.960989, 9.018672], [4.494789, 4.462664, 9.01304], [1.550195, 0.463717, 9.021698], [5.257831, -0.78195, 7.325498], [7.293975, -2.262749, 7.32919], [4.289548, 6.193086, 7.220284], [6.260219, 4.690601, 7.288619], [3.2803, 0.689394, 7.253294], [4.45852, 4.397917, 5.585093], [1.544105, 0.552524, 5.485767], [3.604499, -1.110599, 5.464823], [8.092712, 4.940304, 5.637283], [5.028314, 0.979883, 5.597149]]}}], "run_times": ["r²SCAN equation of state in the DFT code (1 atoms): 20 s on 16 vCPUs (Intel Xeon).", "vibrations with the learned potential PET-OMat (108 atoms): 93 s on 16 vCPUs (AMD EPYC).", "search for sites, and vibrations, with the learned potential PET-OMat, 4 runs (88 to 108 atoms): 72 to 254 s each on 16 vCPUs (AMD EPYC, Intel Xeon).", "r²SCAN relaxation, 2 runs (108 atoms): 507 to 999 s each on 16 vCPUs (AMD EPYC).", "search for the boundary's structure with the learned potential PET-OMat, 3 runs (88 to 100 atoms): 51 to 63 s each on 16 vCPUs (AMD EPYC).", "r²SCAN relaxation, 9 runs (88 to 100 atoms): 666 to 6,067 s each on 60 vCPUs (AMD EPYC, Intel Xeon)."]}